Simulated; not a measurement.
{"material": "Mo in Ru at 900 K", "family": "solutes at the grain boundaries of liners, plugs and other chip metals", "design": {"metal": "Ru", "solute": "Mo", "kelvin": 900}, "subject": "A solute's segregation to high-angle grain boundaries of a metal", "method": "The DFT code: r²SCAN with PAW at 420 eV and Gaussian smearing of 0.2 eV, extrapolated to none, with spin where the host is Co, and a starting spin on solutes that may keep one. One solute lies in a crystal of 96 to 128 atoms, or at one of three high-angle boundaries in a periodic bicrystal of 80 to 112. The learned potential PET-OMat (or PET-MAD, for Ti, and for O and F in Co, Mo and W) picks up to four sites at each, and DFT relaxes them. The boundaries' widths, the harmonic vibrations and the thermal expansion come from such a potential. White and Coghlan's isotherm combines the sites. Each energy is corrected, from DFT's stress, for the strain that the cell would release if the grain could swell or the boundary widen. The boundary's stiffness is the potential's.", "check_against_measurements": {"summary": "No usable free energy of one solute was found measured in any of these metals, so the checks are on others. On fourteen pairs in Cu, Ni, Al, Pt and Nb, the change between two solutes was 0.28 eV off, against 0.46 for predicting no change, and on ten in Fe it was 0.55 against 0.35, mostly since P and S were 1.1 and 0.7 eV too strong, with nearly every large change in the right direction. The measured values were about 0.6 of ours, so the error grows with the strength. Four pairs in hcp metals were checked, which is too few for a verdict. Ca and Y in Mg (−0.37 and −0.25 eV) were near the −0.32 and −0.27 that we derived from single boundaries' profiles (Mouhib 2024, whose own value from the peak is about −0.16, and Robson 2016). Co and Cr in Zr were too strong by 1.2 and 0.5 eV, against tracer diffusion's −0.07 and 0 (Corvalán Moya 2007), and the cause is unchecked. In an as-grown Ru film, which needn't be at equilibrium, one impurity that segregates in our calculation wasn't enriched at the boundaries (Wang and co-workers). Nothing checks the deepest site or the added volume, and the clean boundaries' energies, which the reports print, failed a check against hot metals, by threefold in W and Mo.", "properties": {"free energy of segregation to the boundaries": {"bar": "unchecked", "least_change_taken_as_resolved": "0.7 eV"}}, "failed": {"a clean boundary's energy": "an error in a change of 0.60 in the logarithm, against a bar of 0.30 and 0.50 for predicting no change"}}, "limits": "Three ordered boundaries stand for a polycrystal's. The sites fill independently, so solutes neither attract nor repel one another, beyond their own images 5 to 10 Å away. Whether the solute would dissolve or precipitate isn't tested. A site is set aside if the boundary rebuilds around it and stays so without the solute. In the small cell one grain can slide about 1 Å towards a solute. Such sites are kept, and their number is rough. A solute with no preference comes out near −0.05 eV, since the sites that are counted can make several monolayers. The boundaries in Ti, hcp Co and Au include twins or other boundaries of low energy, since some that are more general rebuild in the potential. r²SCAN in the DFT code gives hcp Co a fault of −75 mJ/m², against a measured 27 (Korner 1983), and magnetises Pd, which is held nonmagnetic here. The causes are unchecked. A solute with spin starts from one state in each cell, and no lower one is sought. In test cells of non-magnetic metals, of which only Cu's had a grain boundary, other starts lowered none by more than 0.13 eV, except Co in Au (0.7 eV). At the twist boundaries of Ti and hcp Co, the k-mesh lacks some of the cell's symmetry along its long axis, which the DFT code may warn of. The effect wasn't measured.", "values": [{"property": "volume that one dissolved atom adds", "value": 1.902, "unit": "Å³"}, {"property": "free energy of segregation to the boundaries", "value": -0.131, "unit": "eV"}, {"property": "segregation energy at the deepest site that was calculated", "value": -0.124, "unit": "eV"}], "free_energy_of_segregation_eV_by_kelvin": {"400": -0.088, "500": -0.095, "600": -0.103, "700": -0.112, "800": -0.121, "900": -0.131}, "report": "Ru is hcp here, with a = 2.704 Å, c = 4.262 Å and a bulk modulus of 339 GPa.\nIn the grain, Mo (in place of one Ru, 12 neighbours at 2.65–2.72 Å and the next at 3.78) changes the volume by +1.90 Å³, or +14% of one Ru atom's. The learned potential PET-OMat relaxed that cell, and r²SCAN's forces on it were too small to ask for a further step.\nThe energy to move one Mo from the grain to each site, without vibrations, so that a negative one attracts it. The learned potential PET-OMat picked and first relaxed these sites, and r²SCAN in the DFT code relaxed them further wherever its forces asked for that. A site's number names a place in that clean boundary, and is the same for every solute in this metal. Its count can take in other sites that are nearly alike.\n  Σ7(21-30) tilt, clean 1.90 J/m² at 0 K:\n    -0.04 eV, counted as 13.1 sites/nm² (in place of one Ru, 0.1 Å from site 5, 12 neighbours at 2.60–3.08 Å and the next at 3.58)\n    -0.02 eV, counted as 6.6 sites/nm² (in place of one Ru, 0.1 Å from site 3, 11 neighbours at 2.40–3.08 Å and the next at 3.52)\n    +0.01 eV, counted as 6.6 sites/nm² (in place of one Ru, 0.0 Å from site 8, with like sites only 2.66 Å apart, 12 neighbours at 2.64–2.74 Å and the next at 3.62)\n  (11-22) twin, clean 0.77 J/m² at 0 K:\n    -0.02 eV, counted as 16.9 sites/nm² (in place of one Ru, 0.0 Å from site 1, with like sites only 2.50 Å apart, 11 neighbours at 2.49–2.79 Å and the next at 3.60)\n    -0.02 eV, counted as 25.4 sites/nm² (in place of one Ru, 0.0 Å from site 4, with like sites only 2.63 Å apart, 12 neighbours at 2.64–2.74 Å and the next at 3.72)\n    -0.01 eV, counted as 25.4 sites/nm² (in place of one Ru, 0.0 Å from site 2, with like sites only 2.65 Å apart, 12 neighbours at 2.61–2.76 Å and the next at 3.74)\n  Σ7(0001) twist, clean 1.19 J/m² at 0 K:\n    -0.12 eV, counted as 18.1 sites/nm² (in place of one Ru, 0.1 Å from site 4, 11 neighbours at 2.61–2.77 Å and the next at 3.18)\n    -0.01 eV, counted as 4.5 sites/nm² (in place of one Ru, 0.0 Å from site 16, with like sites only 2.68 Å apart, 12 neighbours at 2.59–2.73 Å and the next at 3.68)\nTo the three boundaries together, at 900 K and a quarter of a monolayer, the free energy of segregation is -0.13 eV. It would be -0.13 without the vibrations and thermal expansion, which are the learned potential's, on the structures that it relaxed.", "cells": [{"cell": "clean grain", "k_mesh": [5, 5, 5], "energy_eV": -565507.420461315, "stress_GPa": [[-0.1759, 0.0, -0.0], [0.0, -0.1759, -0.0], [-0.0, -0.0, -0.1115]], "total_site_moment_bohr_magnetons": 0.0, "start_made_by": "the ideal lattice", "start_angstrom": {"symbols": ["Ru", "Ru", "Ru", "Ru", "Ru", "Ru", "Ru", "Ru", "Ru", "Ru", "Ru", "Ru", "Ru", "Ru", "Ru", "Ru", "Ru", "Ru", "Ru", "Ru", "Ru", "Ru", "Ru", "Ru", "Ru", "Ru", "Ru", "Ru", "Ru", "Ru", "Ru", "Ru", "Ru", "Ru", "Ru", "Ru", "Ru", "Ru", "Ru", "Ru", "Ru", "Ru", "Ru", "Ru", "Ru", "Ru", "Ru", "Ru", "Ru", "Ru", "Ru", "Ru", "Ru", "Ru", "Ru", "Ru", "Ru", "Ru", "Ru", "Ru", "Ru", "Ru", "Ru", "Ru", "Ru", "Ru", "Ru", "Ru", "Ru", "Ru", "Ru", "Ru", "Ru", "Ru", "Ru", "Ru", "Ru", "Ru", "Ru", "Ru", "Ru", "Ru", "Ru", "Ru", "Ru", "Ru", "Ru", "Ru", "Ru", "Ru", "Ru", "Ru", "Ru", "Ru", "Ru", "Ru"], "cell": [[10.8148, 0.0, 0.0], [-5.4074, 9.365892, 0.0], [0.0, 0.0, 12.7848]], "positions": [[0.0, 0.0, 0.0], [0.0, 1.560982, 2.1308], [0.0, 0.0, 4.2616], [0.0, 1.560982, 6.3924], [0.0, 0.0, 8.5232], [0.0, 1.560982, 10.654], [-1.35185, 2.341473, 0.0], [-1.35185, 3.902455, 2.1308], [-1.35185, 2.341473, 4.2616], [-1.35185, 3.902455, 6.3924], [-1.35185, 2.341473, 8.5232], [-1.35185, 3.902455, 10.654], [-2.7037, 4.682946, 0.0], [-2.7037, 6.243928, 2.1308], [-2.7037, 4.682946, 4.2616], [-2.7037, 6.243928, 6.3924], [-2.7037, 4.682946, 8.5232], [-2.7037, 6.243928, 10.654], [-4.05555, 7.024419, 0.0], [-4.05555, 8.585401, 2.1308], [-4.05555, 7.024419, 4.2616], [-4.05555, 8.585401, 6.3924], [-4.05555, 7.024419, 8.5232], [-4.05555, 8.585401, 10.654], [2.7037, 0.0, 0.0], [2.7037, 1.560982, 2.1308], [2.7037, 0.0, 4.2616], [2.7037, 1.560982, 6.3924], [2.7037, 0.0, 8.5232], [2.7037, 1.560982, 10.654], [1.35185, 2.341473, 0.0], [1.35185, 3.902455, 2.1308], [1.35185, 2.341473, 4.2616], [1.35185, 3.902455, 6.3924], [1.35185, 2.341473, 8.5232], [1.35185, 3.902455, 10.654], [0.0, 4.682946, 0.0], [0.0, 6.243928, 2.1308], [0.0, 4.682946, 4.2616], [0.0, 6.243928, 6.3924], [0.0, 4.682946, 8.5232], [0.0, 6.243928, 10.654], [-1.35185, 7.024419, 0.0], [-1.35185, 8.585401, 2.1308], [-1.35185, 7.024419, 4.2616], [-1.35185, 8.585401, 6.3924], [-1.35185, 7.024419, 8.5232], [-1.35185, 8.585401, 10.654], [5.4074, 0.0, 0.0], [5.4074, 1.560982, 2.1308], [5.4074, 0.0, 4.2616], [5.4074, 1.560982, 6.3924], [5.4074, 0.0, 8.5232], [5.4074, 1.560982, 10.654], [4.05555, 2.341473, 0.0], [4.05555, 3.902455, 2.1308], [4.05555, 2.341473, 4.2616], [4.05555, 3.902455, 6.3924], [4.05555, 2.341473, 8.5232], [4.05555, 3.902455, 10.654], [2.7037, 4.682946, 0.0], [2.7037, 6.243928, 2.1308], [2.7037, 4.682946, 4.2616], [2.7037, 6.243928, 6.3924], [2.7037, 4.682946, 8.5232], [2.7037, 6.243928, 10.654], [1.35185, 7.024419, 0.0], [1.35185, 8.585401, 2.1308], [1.35185, 7.024419, 4.2616], [1.35185, 8.585401, 6.3924], [1.35185, 7.024419, 8.5232], [1.35185, 8.585401, 10.654], [8.1111, 0.0, 0.0], [8.1111, 1.560982, 2.1308], [8.1111, 0.0, 4.2616], [8.1111, 1.560982, 6.3924], [8.1111, 0.0, 8.5232], [8.1111, 1.560982, 10.654], [6.75925, 2.341473, 0.0], [6.75925, 3.902455, 2.1308], [6.75925, 2.341473, 4.2616], [6.75925, 3.902455, 6.3924], [6.75925, 2.341473, 8.5232], [6.75925, 3.902455, 10.654], [5.4074, 4.682946, 0.0], [5.4074, 6.243928, 2.1308], [5.4074, 4.682946, 4.2616], [5.4074, 6.243928, 6.3924], [5.4074, 4.682946, 8.5232], [5.4074, 6.243928, 10.654], [4.05555, 7.024419, 0.0], [4.05555, 8.585401, 2.1308], [4.05555, 7.024419, 4.2616], [4.05555, 8.585401, 6.3924], [4.05555, 7.024419, 8.5232], [4.05555, 8.585401, 10.654]]}, "relaxed_by_dft_angstrom": {"symbols": ["Ru", "Ru", "Ru", "Ru", "Ru", "Ru", "Ru", "Ru", "Ru", "Ru", "Ru", "Ru", "Ru", "Ru", "Ru", "Ru", "Ru", "Ru", "Ru", "Ru", "Ru", "Ru", "Ru", "Ru", "Ru", "Ru", "Ru", "Ru", "Ru", "Ru", "Ru", "Ru", "Ru", "Ru", "Ru", "Ru", "Ru", "Ru", "Ru", "Ru", "Ru", "Ru", "Ru", "Ru", "Ru", "Ru", "Ru", "Ru", "Ru", "Ru", "Ru", "Ru", "Ru", "Ru", "Ru", "Ru", "Ru", "Ru", "Ru", "Ru", "Ru", "Ru", "Ru", "Ru", "Ru", "Ru", "Ru", "Ru", "Ru", "Ru", "Ru", "Ru", "Ru", "Ru", "Ru", "Ru", "Ru", "Ru", "Ru", "Ru", "Ru", "Ru", "Ru", "Ru", "Ru", "Ru", "Ru", "Ru", "Ru", "Ru", "Ru", "Ru", "Ru", "Ru", "Ru", "Ru"], "cell": [[10.8148, 0.0, 0.0], [-5.4074, 9.365892, 0.0], [0.0, 0.0, 12.7848]], "positions": [[-0.0, -0.0, -0.0], [0.0, 1.560982, 2.1308], [-0.0, -0.0, 4.2616], [0.0, 1.560982, 6.3924], [-0.0, -0.0, 8.5232], [0.0, 1.560982, 10.654], [-1.35185, 2.341473, -0.0], [-1.35185, 3.902455, 2.1308], [-1.35185, 2.341473, 4.2616], [-1.35185, 3.902455, 6.3924], [-1.35185, 2.341473, 8.5232], [-1.35185, 3.902455, 10.654], [-2.7037, 4.682946, -0.0], [-2.7037, 6.243928, 2.1308], [-2.7037, 4.682946, 4.2616], [-2.7037, 6.243928, 6.3924], [-2.7037, 4.682946, 8.5232], [-2.7037, 6.243928, 10.654], [-4.05555, 7.024419, -0.0], [-4.05555, 8.585401, 2.1308], [-4.05555, 7.024419, 4.2616], [-4.05555, 8.585401, 6.3924], [-4.05555, 7.024419, 8.5232], [-4.05555, 8.585401, 10.654], [2.7037, -0.0, -0.0], [2.7037, 1.560982, 2.1308], [2.7037, -0.0, 4.2616], [2.7037, 1.560982, 6.3924], [2.7037, -0.0, 8.5232], [2.7037, 1.560982, 10.654], [1.35185, 2.341473, -0.0], [1.35185, 3.902455, 2.1308], [1.35185, 2.341473, 4.2616], [1.35185, 3.902455, 6.3924], [1.35185, 2.341473, 8.5232], [1.35185, 3.902455, 10.654], [-0.0, 4.682946, -0.0], [0.0, 6.243928, 2.1308], [-0.0, 4.682946, 4.2616], [0.0, 6.243928, 6.3924], [-0.0, 4.682946, 8.5232], [0.0, 6.243928, 10.654], [-1.35185, 7.024419, -0.0], [-1.35185, 8.585401, 2.1308], [-1.35185, 7.024419, 4.2616], [-1.35185, 8.585401, 6.3924], [-1.35185, 7.024419, 8.5232], [-1.35185, 8.585401, 10.654], [5.4074, -0.0, -0.0], [5.4074, 1.560982, 2.1308], [5.4074, -0.0, 4.2616], [5.4074, 1.560982, 6.3924], [5.4074, -0.0, 8.5232], [5.4074, 1.560982, 10.654], [4.05555, 2.341473, -0.0], [4.05555, 3.902455, 2.1308], [4.05555, 2.341473, 4.2616], [4.05555, 3.902455, 6.3924], [4.05555, 2.341473, 8.5232], [4.05555, 3.902455, 10.654], [2.7037, 4.682946, -0.0], [2.7037, 6.243928, 2.1308], [2.7037, 4.682946, 4.2616], [2.7037, 6.243928, 6.3924], [2.7037, 4.682946, 8.5232], [2.7037, 6.243928, 10.654], [1.35185, 7.024419, -0.0], [1.35185, 8.585401, 2.1308], [1.35185, 7.024419, 4.2616], [1.35185, 8.585401, 6.3924], [1.35185, 7.024419, 8.5232], [1.35185, 8.585401, 10.654], [8.1111, -0.0, -0.0], [8.1111, 1.560982, 2.1308], [8.1111, -0.0, 4.2616], [8.1111, 1.560982, 6.3924], [8.1111, -0.0, 8.5232], [8.1111, 1.560982, 10.654], [6.75925, 2.341473, -0.0], [6.75925, 3.902455, 2.1308], [6.75925, 2.341473, 4.2616], [6.75925, 3.902455, 6.3924], [6.75925, 2.341473, 8.5232], [6.75925, 3.902455, 10.654], [5.4074, 4.682946, -0.0], [5.4074, 6.243928, 2.1308], [5.4074, 4.682946, 4.2616], [5.4074, 6.243928, 6.3924], [5.4074, 4.682946, 8.5232], [5.4074, 6.243928, 10.654], [4.05555, 7.024419, -0.0], [4.05555, 8.585401, 2.1308], [4.05555, 7.024419, 4.2616], [4.05555, 8.585401, 6.3924], [4.05555, 7.024419, 8.5232], [4.05555, 8.585401, 10.654]]}}, {"cell": "grain with one Mo", "site": "in place of one Ru, 12 neighbours at 2.65–2.72 Å and the next at 3.78", "energy_from_the_grain_eV": 0.0, "k_mesh": [5, 5, 5], "energy_eV": -564584.5685891006, "stress_GPa": [[-0.6511, -0.0, -0.0], [-0.0, -0.6511, -0.0], [-0.0, -0.0, -0.6543]], "total_site_moment_bohr_magnetons": 0.0, "start_made_by": "relaxation in the learned potential PET-OMat", "start_angstrom": {"symbols": ["Mo", "Ru", "Ru", "Ru", "Ru", "Ru", "Ru", "Ru", "Ru", "Ru", "Ru", "Ru", "Ru", "Ru", "Ru", "Ru", "Ru", "Ru", "Ru", "Ru", "Ru", "Ru", "Ru", "Ru", "Ru", "Ru", "Ru", "Ru", "Ru", "Ru", "Ru", "Ru", "Ru", "Ru", "Ru", "Ru", "Ru", "Ru", "Ru", "Ru", "Ru", "Ru", "Ru", "Ru", "Ru", "Ru", "Ru", "Ru", "Ru", "Ru", "Ru", "Ru", "Ru", "Ru", "Ru", "Ru", "Ru", "Ru", "Ru", "Ru", "Ru", "Ru", "Ru", "Ru", "Ru", "Ru", "Ru", "Ru", "Ru", "Ru", "Ru", "Ru", "Ru", "Ru", "Ru", "Ru", "Ru", "Ru", "Ru", "Ru", "Ru", "Ru", "Ru", "Ru", "Ru", "Ru", "Ru", "Ru", "Ru", "Ru", "Ru", "Ru", "Ru", "Ru", "Ru", "Ru"], "cell": [[10.8148, 0.0, 0.0], [-5.4074, 9.365892, 0.0], [0.0, 0.0, 12.7848]], "positions": [[0.000944, 0.003896, 0.004883], [0.000944, 1.572869, 2.141516], [0.000944, 0.003896, 4.258451], [0.000944, 1.561912, 6.397283], [0.000944, 0.003896, 8.536115], [0.000944, 1.572869, 10.65305], [-1.363472, 2.353255, 0.004883], [-1.351079, 3.906277, 2.138909], [-1.354509, 2.346002, 4.273536], [-1.351294, 3.908186, 6.397283], [-1.354509, 2.346002, 8.52103], [-1.351079, 3.906277, 10.655658], [-2.70076, 4.687995, 0.004883], [-2.702907, 6.247711, 2.138909], [-2.703117, 4.686634, 4.266464], [-2.701361, 6.246571, 6.397283], [-2.703117, 4.686634, 8.528102], [-2.702907, 6.247711, 10.655658], [-4.054059, 7.01349, 0.004883], [-4.047686, 8.585302, 2.141516], [-4.05586, 7.024879, 4.273536], [-4.057175, 8.590781, 6.397283], [-4.05586, 7.024879, 8.52103], [-4.047686, 8.585302, 10.65305], [2.717757, 0.010836, 0.004883], [2.70257, 1.563681, 2.136322], [2.706993, 0.006701, 4.273536], [2.70509, 1.565136, 6.397283], [2.706993, 0.006701, 8.52103], [2.70257, 1.563681, 10.658244], [1.36536, 2.353255, 0.004883], [1.352968, 3.906277, 2.138909], [1.356397, 2.346002, 4.273536], [1.353182, 3.908186, 6.397283], [1.356397, 2.346002, 8.52103], [1.352968, 3.906277, 10.655658], [0.000944, 4.684034, 0.004883], [0.000944, 6.247824, 2.134667], [0.000944, 4.687409, 4.267758], [0.000944, 6.247824, 6.397283], [0.000944, 4.687409, 8.526808], [0.000944, 6.247824, 10.659899], [-1.353338, 7.029719, 0.004883], [-1.350884, 8.589485, 2.138909], [-1.350415, 7.028032, 4.267758], [-1.349123, 8.588716, 6.397283], [-1.350415, 7.028032, 8.526808], [-1.350884, 8.589485, 10.655658], [5.408344, 0.001592, 0.004883], [5.408344, 1.564585, 2.135048], [5.408344, 0.004313, 4.266464], [5.408344, 1.565537, 6.397283], [5.408344, 0.004313, 8.528102], [5.408344, 1.564585, 10.659519], [4.05493, 2.344466, 0.004883], [4.05624, 3.906498, 2.135048], [4.056576, 2.345417, 4.265784], [4.057065, 3.906022, 6.397283], [4.056576, 2.345417, 8.528782], [4.05624, 3.906498, 10.659519], [2.702648, 4.687995, 0.004883], [2.704796, 6.247711, 2.138909], [2.705005, 4.686634, 4.266464], [2.703249, 6.246571, 6.397283], [2.705005, 4.686634, 8.528102], [2.704796, 6.247711, 10.655658], [1.355226, 7.029719, 0.004883], [1.352772, 8.589485, 2.138909], [1.352304, 7.028032, 4.267758], [1.351011, 8.588716, 6.397283], [1.352304, 7.028032, 8.526808], [1.352772, 8.589485, 10.655658], [8.098932, 0.010836, 0.004883], [8.114118, 1.563681, 2.136322], [8.109695, 0.006701, 4.273536], [8.111599, 1.565136, 6.397283], [8.109695, 0.006701, 8.52103], [8.114118, 1.563681, 10.658244], [6.761758, 2.344466, 0.004883], [6.760448, 3.906498, 2.135048], [6.760112, 2.345417, 4.265784], [6.759624, 3.906022, 6.397283], [6.760112, 2.345417, 8.528782], [6.760448, 3.906498, 10.659519], [5.408344, 4.688648, 0.004883], [5.408344, 6.250219, 2.136322], [5.408344, 4.686747, 4.265784], [5.408344, 6.24731, 6.397283], [5.408344, 4.686747, 8.528782], [5.408344, 6.250219, 10.658244], [4.055948, 7.01349, 0.004883], [4.049574, 8.585302, 2.141516], [4.057748, 7.024879, 4.273536], [4.059063, 8.590781, 6.397283], [4.057748, 7.024879, 8.52103], [4.049574, 8.585302, 10.65305]]}, "relaxed_by_dft_angstrom": {"symbols": ["Mo", "Ru", "Ru", "Ru", "Ru", "Ru", "Ru", "Ru", "Ru", "Ru", "Ru", "Ru", "Ru", "Ru", "Ru", "Ru", "Ru", "Ru", "Ru", "Ru", "Ru", "Ru", "Ru", "Ru", "Ru", "Ru", "Ru", "Ru", "Ru", "Ru", "Ru", "Ru", "Ru", "Ru", "Ru", "Ru", "Ru", "Ru", "Ru", "Ru", "Ru", "Ru", "Ru", "Ru", "Ru", "Ru", "Ru", "Ru", "Ru", "Ru", "Ru", "Ru", "Ru", "Ru", "Ru", "Ru", "Ru", "Ru", "Ru", "Ru", "Ru", "Ru", "Ru", "Ru", "Ru", "Ru", "Ru", "Ru", "Ru", "Ru", "Ru", "Ru", "Ru", "Ru", "Ru", "Ru", "Ru", "Ru", "Ru", "Ru", "Ru", "Ru", "Ru", "Ru", "Ru", "Ru", "Ru", "Ru", "Ru", "Ru", "Ru", "Ru", "Ru", "Ru", "Ru", "Ru"], "cell": [[10.8148, 0.0, 0.0], [-5.4074, 9.365892, 0.0], [0.0, 0.0, 12.7848]], "positions": [[0.000944, 0.003896, 0.004883], [0.000944, 1.572869, 2.141516], [0.000944, 0.003896, 4.258451], [0.000944, 1.561912, 6.397283], [0.000944, 0.003896, 8.536115], [0.000944, 1.572869, 10.65305], [-1.363472, 2.353255, 0.004883], [-1.35108, 3.906277, 2.138909], [-1.354509, 2.346002, 4.273536], [-1.351294, 3.908186, 6.397283], [-1.354509, 2.346002, 8.52103], [-1.35108, 3.906277, 10.655658], [-2.70076, 4.687995, 0.004883], [-2.702907, 6.247711, 2.138909], [-2.703117, 4.686634, 4.266464], [-2.701361, 6.246571, 6.397283], [-2.703117, 4.686634, 8.528102], [-2.702907, 6.247711, 10.655658], [-4.05406, 7.01349, 0.004883], [-4.047686, 8.585302, 2.141516], [-4.05586, 7.024879, 4.273536], [-4.057175, 8.590781, 6.397283], [-4.05586, 7.024879, 8.52103], [-4.047686, 8.585302, 10.65305], [2.717756, 0.010836, 0.004883], [2.70257, 1.563681, 2.136322], [2.706993, 0.006701, 4.273536], [2.70509, 1.565136, 6.397283], [2.706993, 0.006701, 8.52103], [2.70257, 1.563681, 10.658244], [1.36536, 2.353255, 0.004883], [1.352968, 3.906277, 2.138909], [1.356397, 2.346002, 4.273536], [1.353182, 3.908186, 6.397283], [1.356397, 2.346002, 8.52103], [1.352968, 3.906277, 10.655658], [0.000944, 4.684034, 0.004883], [0.000944, 6.247824, 2.134667], [0.000944, 4.687409, 4.267758], [0.000944, 6.247824, 6.397283], [0.000944, 4.687409, 8.526808], [0.000944, 6.247824, 10.659899], [-1.353338, 7.029719, 0.004883], [-1.350884, 8.589485, 2.138909], [-1.350415, 7.028032, 4.267758], [-1.349123, 8.588716, 6.397283], [-1.350415, 7.028032, 8.526808], [-1.350884, 8.589485, 10.655658], [5.408344, 0.001592, 0.004883], [5.408344, 1.564585, 2.135048], [5.408344, 0.004313, 4.266464], [5.408344, 1.565537, 6.397283], [5.408344, 0.004313, 8.528102], [5.408344, 1.564585, 10.659519], [4.05493, 2.344466, 0.004883], [4.05624, 3.906498, 2.135048], [4.056576, 2.345417, 4.265784], [4.057065, 3.906022, 6.397283], [4.056576, 2.345417, 8.528782], [4.05624, 3.906498, 10.659519], [2.702648, 4.687995, 0.004883], [2.704795, 6.247711, 2.138909], [2.705005, 4.686634, 4.266464], [2.703249, 6.246571, 6.397283], [2.705005, 4.686634, 8.528102], [2.704795, 6.247711, 10.655658], [1.355226, 7.029719, 0.004883], [1.352772, 8.589485, 2.138909], [1.352303, 7.028032, 4.267758], [1.351011, 8.588716, 6.397283], [1.352303, 7.028032, 8.526808], [1.352772, 8.589485, 10.655658], [8.098932, 0.010836, 0.004883], [8.114118, 1.563681, 2.136322], [8.109695, 0.006701, 4.273536], [8.111598, 1.565136, 6.397283], [8.109695, 0.006701, 8.52103], [8.114118, 1.563681, 10.658244], [6.761758, 2.344466, 0.004883], [6.760448, 3.906498, 2.135048], [6.760112, 2.345417, 4.265784], [6.759624, 3.906022, 6.397283], [6.760112, 2.345417, 8.528782], [6.760448, 3.906498, 10.659519], [5.408344, 4.688648, 0.004883], [5.408344, 6.250219, 2.136322], [5.408344, 4.686747, 4.265784], [5.408344, 6.24731, 6.397283], [5.408344, 4.686747, 8.528782], [5.408344, 6.250219, 10.658244], [4.055948, 7.01349, 0.004883], [4.049574, 8.585302, 2.141516], [4.057748, 7.024879, 4.273536], [4.059063, 8.590781, 6.397283], [4.057748, 7.024879, 8.52103], [4.049574, 8.585302, 10.65305]]}}, {"cell": "clean Σ7(21-30) tilt boundary", "k_mesh": [4, 5, 2], "energy_eV": -518367.3519199305, "stress_GPa": [[-1.9468, 0.0, -0.1943], [0.0, -1.3993, 0.0], [-0.1943, 0.0, 0.2941]], "total_site_moment_bohr_magnetons": 0.0, "start_made_by": "relaxation in the learned potential PET-OMat", "start_angstrom": {"symbols": ["Ru", "Ru", "Ru", "Ru", "Ru", "Ru", "Ru", "Ru", "Ru", "Ru", "Ru", "Ru", "Ru", "Ru", "Ru", "Ru", "Ru", "Ru", "Ru", "Ru", "Ru", "Ru", "Ru", "Ru", "Ru", "Ru", "Ru", "Ru", "Ru", "Ru", "Ru", "Ru", "Ru", "Ru", "Ru", "Ru", "Ru", "Ru", "Ru", "Ru", "Ru", "Ru", "Ru", "Ru", "Ru", "Ru", "Ru", "Ru", "Ru", "Ru", "Ru", "Ru", "Ru", "Ru", "Ru", "Ru", "Ru", "Ru", "Ru", "Ru", "Ru", "Ru", "Ru", "Ru", "Ru", "Ru", "Ru", "Ru", "Ru", "Ru", "Ru", "Ru", "Ru", "Ru", "Ru", "Ru", "Ru", "Ru", "Ru", "Ru", "Ru", "Ru", "Ru", "Ru", "Ru", "Ru", "Ru", "Ru"], "cell": [[8.5232, 0.0, 0.0], [0.0, 7.153318, 0.0], [1.70464, 0.0, 19.963102]], "positions": [[2.776011, 2.467743, 15.39918], [4.81435, 0.773659, 15.719902], [2.808859, 4.809463, 16.422258], [4.910156, 3.308868, 16.615351], [2.728512, 0.270566, 17.133561], [4.891483, 5.930057, 17.470215], [2.756211, 2.788362, 18.078582], [4.881137, 1.284975, 18.338855], [2.767071, 5.379304, 18.95498], [4.892705, 3.832356, 19.229319], [2.755168, 0.773532, 19.828741], [3.191268, 6.391709, 0.158224], [1.053731, 3.332886, 0.757645], [3.179365, 1.785938, 1.031984], [1.065299, 5.880266, 1.648109], [3.190225, 4.376879, 1.908382], [1.054953, 1.235184, 2.516749], [3.217925, 6.894676, 2.853404], [1.03628, 3.856374, 3.371614], [3.137577, 2.355778, 3.564706], [1.132086, 6.391582, 4.267062], [3.170425, 4.697498, 4.587784], [1.891945, 6.044402, 14.569336], [4.115206, 4.350318, 14.248614], [1.859097, 1.232805, 13.546257], [4.0194, 6.885527, 13.353165], [1.939445, 3.847225, 12.834955], [4.038073, 2.353398, 12.4983], [1.911745, 6.365021, 11.889934], [4.048419, 4.861634, 11.62966], [1.900885, 1.802645, 11.013536], [4.036851, 0.255697, 10.739197], [1.912788, 4.350191, 10.139775], [4.033648, 2.81505, 9.847189], [1.909585, 6.909545, 9.247768], [4.045551, 5.362597, 8.973429], [1.898017, 2.303607, 8.357304], [4.034691, 0.800221, 8.097031], [1.908363, 4.811843, 7.488664], [4.006992, 3.318017, 7.15201], [1.927036, 0.279715, 6.6338], [4.087339, 5.932437, 6.440707], [1.83123, 2.814923, 5.738351], [4.054491, 1.120839, 5.417629], [7.037611, 2.467743, 15.39918], [9.07595, 0.773659, 15.719902], [7.070459, 4.809463, 16.422258], [9.171756, 3.308868, 16.615351], [6.990112, 0.270566, 17.133561], [9.153083, 5.930057, 17.470215], [7.017811, 2.788362, 18.078582], [9.142737, 1.284975, 18.338855], [7.028671, 5.379304, 18.95498], [9.154305, 3.832356, 19.229319], [7.016768, 0.773532, 19.828741], [7.452868, 6.391709, 0.158224], [5.315331, 3.332886, 0.757645], [7.440965, 1.785938, 1.031984], [5.326899, 5.880266, 1.648109], [7.451825, 4.376879, 1.908382], [5.316553, 1.235184, 2.516749], [7.479525, 6.894676, 2.853404], [5.29788, 3.856374, 3.371614], [7.399177, 2.355778, 3.564706], [5.393686, 6.391582, 4.267062], [7.432025, 4.697498, 4.587784], [6.153545, 6.044402, 14.569336], [8.376806, 4.350318, 14.248614], [6.120697, 1.232805, 13.546257], [8.281, 6.885527, 13.353165], [6.201045, 3.847225, 12.834955], [8.299673, 2.353398, 12.4983], [6.173345, 6.365021, 11.889934], [8.310019, 4.861634, 11.62966], [6.162485, 1.802645, 11.013536], [8.298451, 0.255697, 10.739197], [6.174388, 4.350191, 10.139775], [8.295248, 2.81505, 9.847189], [6.171185, 6.909545, 9.247768], [8.307151, 5.362597, 8.973429], [6.159617, 2.303607, 8.357304], [8.296291, 0.800221, 8.097031], [6.169963, 4.811843, 7.488664], [8.268592, 3.318017, 7.15201], [6.188636, 0.279715, 6.6338], [8.348939, 5.932437, 6.440707], [6.09283, 2.814923, 5.738351], [8.316091, 1.120839, 5.417629]]}, "relaxed_by_dft_angstrom": {"symbols": ["Ru", "Ru", "Ru", "Ru", "Ru", "Ru", "Ru", "Ru", "Ru", "Ru", "Ru", "Ru", "Ru", "Ru", "Ru", "Ru", "Ru", "Ru", "Ru", "Ru", "Ru", "Ru", "Ru", "Ru", "Ru", "Ru", "Ru", "Ru", "Ru", "Ru", "Ru", "Ru", "Ru", "Ru", "Ru", "Ru", "Ru", "Ru", "Ru", "Ru", "Ru", "Ru", "Ru", "Ru", "Ru", "Ru", "Ru", "Ru", "Ru", "Ru", "Ru", "Ru", "Ru", "Ru", "Ru", "Ru", "Ru", "Ru", "Ru", "Ru", "Ru", "Ru", "Ru", "Ru", "Ru", "Ru", "Ru", "Ru", "Ru", "Ru", "Ru", "Ru", "Ru", "Ru", "Ru", "Ru", "Ru", "Ru", "Ru", "Ru", "Ru", "Ru", "Ru", "Ru", "Ru", "Ru", "Ru", "Ru"], "cell": [[8.5232, 0.0, 0.0], [0.0, 7.153318, 0.0], [1.70464, 0.0, 19.963102]], "positions": [[2.792939, 2.470579, 15.385663], [4.820038, 0.774963, 15.722525], [2.79721, 4.809615, 16.422747], [4.915034, 3.316141, 16.624051], [2.727698, 0.266132, 17.116726], [4.895806, 5.927528, 17.459346], [2.752251, 2.7919, 18.072593], [4.882865, 1.288611, 18.333454], [2.772863, 5.387952, 18.953972], [4.893718, 3.840813, 19.221853], [2.755332, 0.76991, 19.826138], [3.191104, 6.395331, 0.160826], [1.052719, 3.324428, 0.765111], [3.173573, 1.777289, 1.032992], [1.063571, 5.87663, 1.65351], [3.194185, 4.373341, 1.914371], [1.05063, 1.237713, 2.527618], [3.218738, 6.89911, 2.870238], [1.031402, 3.849101, 3.362913], [3.149226, 2.355627, 3.564217], [1.126398, 6.390279, 4.264439], [3.153497, 4.694662, 4.601301], [1.875017, 6.047238, 14.582852], [4.109518, 4.351622, 14.24599], [1.870746, 1.232956, 13.545768], [4.014522, 6.8928, 13.344464], [1.940258, 3.842791, 12.851789], [4.03375, 2.350869, 12.509169], [1.915705, 6.368559, 11.895922], [4.046691, 4.86527, 11.635061], [1.895093, 1.811293, 11.014543], [4.035839, 0.264154, 10.746662], [1.912624, 4.346569, 10.142377], [4.033812, 2.818672, 9.844587], [1.910598, 6.901087, 9.240302], [4.051343, 5.353948, 8.972421], [1.899745, 2.299971, 8.351903], [4.030731, 0.796682, 8.091042], [1.912686, 4.814372, 7.477795], [4.006178, 3.322451, 7.135175], [1.931914, 0.272442, 6.6425], [4.07569, 5.932286, 6.441196], [1.836918, 2.81362, 5.740974], [4.071419, 1.118003, 5.404112], [7.054539, 2.470579, 15.385663], [9.081638, 0.774963, 15.722525], [7.05881, 4.809615, 16.422747], [9.176634, 3.316141, 16.624051], [6.989298, 0.266132, 17.116726], [9.157406, 5.927528, 17.459346], [7.013851, 2.7919, 18.072593], [9.144465, 1.288611, 18.333454], [7.034463, 5.387952, 18.953972], [9.155318, 3.840813, 19.221853], [7.016932, 0.76991, 19.826138], [7.452704, 6.395331, 0.160826], [5.314319, 3.324428, 0.765111], [7.435173, 1.777289, 1.032992], [5.325171, 5.87663, 1.65351], [7.455785, 4.373341, 1.914371], [5.31223, 1.237713, 2.527618], [7.480338, 6.89911, 2.870238], [5.293002, 3.849101, 3.362913], [7.410826, 2.355627, 3.564217], [5.387998, 6.390279, 4.264439], [7.415097, 4.694662, 4.601301], [6.136617, 6.047238, 14.582852], [8.371118, 4.351622, 14.24599], [6.132346, 1.232956, 13.545768], [8.276122, 6.8928, 13.344464], [6.201858, 3.842791, 12.851789], [8.29535, 2.350869, 12.509169], [6.177305, 6.368559, 11.895922], [8.308291, 4.86527, 11.635061], [6.156693, 1.811293, 11.014543], [8.297439, 0.264154, 10.746662], [6.174224, 4.346569, 10.142377], [8.295412, 2.818672, 9.844587], [6.172198, 6.901087, 9.240302], [8.312943, 5.353948, 8.972421], [6.161345, 2.299971, 8.351903], [8.292331, 0.796682, 8.091042], [6.174286, 4.814372, 7.477795], [8.267778, 3.322451, 7.135175], [6.193514, 0.272442, 6.6425], [8.33729, 5.932286, 6.441196], [6.098518, 2.81362, 5.740974], [8.333019, 1.118003, 5.404112]]}}, {"cell": "Σ7(21-30) tilt boundary with one Mo", "site": "in place of one Ru, 0.1 Å from site 5, 12 neighbours at 2.60–3.08 Å and the next at 3.58", "energy_from_the_grain_eV": -0.042, "k_mesh": [4, 5, 2], "energy_eV": -517444.5432722016, "stress_GPa": [[-2.423, -0.0133, -0.0311], [-0.0133, -1.9204, 0.0272], [-0.0311, 0.0272, -0.1405]], "total_site_moment_bohr_magnetons": 0.0, "start_made_by": "relaxation in the learned potential PET-OMat", "start_angstrom": {"symbols": ["Ru", "Ru", "Ru", "Ru", "Ru", "Ru", "Ru", "Ru", "Ru", "Ru", "Ru", "Ru", "Ru", "Ru", "Ru", "Ru", "Ru", "Ru", "Ru", "Ru", "Ru", "Ru", "Ru", "Ru", "Ru", "Ru", "Ru", "Ru", "Ru", "Ru", "Ru", "Ru", "Ru", "Ru", "Ru", "Ru", "Ru", "Ru", "Ru", "Ru", "Ru", "Ru", "Ru", "Ru", "Ru", "Ru", "Ru", "Ru", "Ru", "Ru", "Ru", "Ru", "Ru", "Ru", "Ru", "Ru", "Ru", "Ru", "Ru", "Ru", "Mo", "Ru", "Ru", "Ru", "Ru", "Ru", "Ru", "Ru", "Ru", "Ru", "Ru", "Ru", "Ru", "Ru", "Ru", "Ru", "Ru", "Ru", "Ru", "Ru", "Ru", "Ru", "Ru", "Ru", "Ru", "Ru", "Ru", "Ru"], "cell": [[8.5232, 0.0, 0.0], [0.0, 7.153318, 0.0], [1.70464, 0.0, 19.963102]], "positions": [[2.795104, 2.473914, 15.38879], [4.820758, 0.781562, 15.725377], [2.802085, 4.813326, 16.426332], [4.919114, 3.321478, 16.627995], [2.730728, 0.271499, 17.118417], [4.900156, 5.932877, 17.460556], [2.756357, 2.797529, 18.075354], [4.887691, 1.294991, 18.335612], [2.777765, 5.394948, 18.957607], [4.897933, 3.847454, 19.223731], [2.760174, 0.771402, 19.823699], [3.199284, 6.406081, 0.165567], [1.058785, 3.334147, 0.768554], [3.181974, 1.778544, 1.034004], [1.069253, 5.884317, 1.646363], [3.202304, 4.37577, 1.915427], [1.055611, 1.238573, 2.521379], [3.216894, 6.900276, 2.88265], [1.037914, 3.876921, 3.357566], [3.126773, 2.365908, 3.571934], [1.13433, 6.398632, 4.277514], [3.15664, 4.699573, 4.609358], [1.870498, 6.048191, 14.58974], [4.108127, 4.353936, 14.249671], [1.868588, 1.233165, 13.550219], [4.01099, 6.893123, 13.351295], [1.936773, 3.841518, 12.858664], [4.030226, 2.350638, 12.51542], [1.911723, 6.367945, 11.902996], [4.042807, 4.864092, 11.641382], [1.890479, 1.8106, 11.020099], [4.031453, 0.262829, 10.75328], [1.907652, 4.34594, 10.149902], [4.029033, 2.818691, 9.85175], [1.90454, 6.899517, 9.248682], [4.047216, 5.351692, 8.980087], [1.895293, 2.2993, 8.358703], [4.025238, 0.797671, 8.100679], [1.907882, 4.812007, 7.489674], [4.002296, 3.31938, 7.139246], [1.921592, 0.273112, 6.653419], [4.059866, 5.936046, 6.456025], [1.829521, 2.816252, 5.749725], [4.061422, 1.119806, 5.411534], [7.056595, 2.474249, 15.386711], [9.082897, 0.781215, 15.725131], [7.063915, 4.813027, 16.425494], [9.180049, 3.321417, 16.627959], [6.992705, 0.270585, 17.116614], [9.162248, 5.932946, 17.461117], [7.018438, 2.796598, 18.073665], [9.14928, 1.295898, 18.336787], [7.038766, 5.394162, 18.956666], [9.160924, 3.847598, 19.223437], [7.022177, 0.770671, 19.825276], [7.454955, 6.407209, 0.165689], [5.31986, 3.336105, 0.763839], [7.43921, 1.779466, 1.037294], [5.332291, 5.88968, 1.647721], [7.456195, 4.382124, 1.912062], [5.321943, 1.258074, 2.605154], [7.49175, 6.898977, 2.888849], [5.296611, 3.852924, 3.362578], [7.45559, 2.375976, 3.572069], [5.384845, 6.373574, 4.29137], [7.42162, 4.70391, 4.608264], [6.132694, 6.050012, 14.590201], [8.368792, 4.354144, 14.249136], [6.129392, 1.2339, 13.549009], [8.272308, 6.893526, 13.350753], [6.19827, 3.841802, 12.857156], [8.291908, 2.350521, 12.515913], [6.17302, 6.368045, 11.902428], [8.30414, 4.864018, 11.641424], [6.152157, 1.810497, 11.018921], [8.292337, 0.262778, 10.753749], [6.169359, 4.345194, 10.147946], [8.290141, 2.817581, 9.851447], [6.166656, 6.898953, 9.246048], [8.306839, 5.351425, 8.979901], [6.155706, 2.29929, 8.355654], [8.285933, 0.79533, 8.099853], [6.167974, 4.811139, 7.478876], [8.260182, 3.317991, 7.143172], [6.186086, 0.266783, 6.649239], [8.335466, 5.926703, 6.452194], [6.099339, 2.80363, 5.734773], [8.326484, 1.108541, 5.418122]]}, "relaxed_by_dft_angstrom": {"symbols": ["Ru", "Ru", "Ru", "Ru", "Ru", "Ru", "Ru", "Ru", "Ru", "Ru", "Ru", "Ru", "Ru", "Ru", "Ru", "Ru", "Ru", "Ru", "Ru", "Ru", "Ru", "Ru", "Ru", "Ru", "Ru", "Ru", "Ru", "Ru", "Ru", "Ru", "Ru", "Ru", "Ru", "Ru", "Ru", "Ru", "Ru", "Ru", "Ru", "Ru", "Ru", "Ru", "Ru", "Ru", "Ru", "Ru", "Ru", "Ru", "Ru", "Ru", "Ru", "Ru", "Ru", "Ru", "Ru", "Ru", "Ru", "Ru", "Ru", "Ru", "Mo", "Ru", "Ru", "Ru", "Ru", "Ru", "Ru", "Ru", "Ru", "Ru", "Ru", "Ru", "Ru", "Ru", "Ru", "Ru", "Ru", "Ru", "Ru", "Ru", "Ru", "Ru", "Ru", "Ru", "Ru", "Ru", "Ru", "Ru"], "cell": [[8.5232, 0.0, 0.0], [0.0, 7.153318, 0.0], [1.70464, 0.0, 19.963102]], "positions": [[2.794066, 2.471929, 15.390118], [4.822809, 0.77858, 15.725747], [2.804456, 4.812998, 16.427565], [4.919292, 3.318007, 16.626145], [2.732746, 0.268108, 17.118625], [4.900943, 5.929979, 17.460178], [2.757368, 2.795789, 18.077279], [4.888843, 1.293293, 18.335026], [2.780646, 5.393271, 18.955029], [4.898423, 3.845323, 19.222255], [2.759179, 0.769526, 19.824033], [3.202295, 6.402877, 0.163756], [1.062139, 3.331815, 0.770929], [3.18824, 1.77558, 1.03337], [1.069098, 5.882866, 1.64137], [3.202788, 4.372567, 1.916993], [1.058453, 1.244038, 2.512431], [3.20913, 6.899532, 2.874266], [1.042188, 3.877955, 3.355041], [3.127095, 2.365697, 3.575605], [1.131829, 6.406609, 4.279097], [3.157577, 4.708495, 4.601817], [1.874536, 6.045373, 14.585266], [4.107769, 4.352984, 14.249449], [1.867965, 1.232835, 13.551024], [4.013357, 6.89306, 13.351355], [1.935934, 3.843353, 12.858613], [4.029813, 2.352257, 12.514961], [1.91155, 6.368832, 11.902907], [4.04137, 4.866868, 11.641797], [1.887829, 1.812182, 11.022147], [4.030844, 0.26479, 10.753302], [1.907394, 4.348057, 10.151395], [4.027055, 2.818832, 9.850654], [1.903187, 6.900042, 9.250103], [4.047713, 5.354123, 8.981557], [1.891862, 2.299866, 8.358253], [4.022765, 0.799019, 8.102971], [1.905232, 4.812273, 7.4983], [4.000385, 3.321193, 7.142381], [1.91861, 0.275828, 6.653853], [4.059563, 5.935899, 6.454462], [1.829826, 2.82166, 5.751414], [4.062559, 1.122349, 5.415356], [7.055077, 2.471601, 15.387565], [9.083971, 0.778543, 15.725206], [7.064469, 4.811539, 16.42486], [9.179663, 3.318264, 16.624743], [6.993524, 0.268833, 17.115053], [9.160577, 5.930348, 17.459842], [7.020438, 2.792775, 18.076197], [9.150618, 1.293429, 18.335199], [7.042456, 5.391388, 18.956161], [9.162253, 3.84527, 19.222584], [7.023811, 0.765406, 19.818625], [7.456846, 6.404398, 0.162669], [5.323683, 3.337859, 0.765241], [7.436435, 1.777694, 1.038472], [5.331399, 5.883666, 1.643041], [7.455755, 4.378587, 1.911481], [5.325257, 1.256669, 2.605663], [7.492647, 6.896373, 2.880721], [5.296452, 3.854761, 3.366352], [7.457024, 2.376026, 3.579142], [5.387254, 6.376458, 4.291359], [7.42398, 4.706226, 4.603874], [6.137175, 6.048112, 14.585029], [8.367305, 4.35431, 14.248735], [6.126884, 1.233599, 13.549134], [8.274925, 6.894987, 13.350366], [6.197275, 3.844379, 12.855139], [8.291726, 2.352138, 12.516702], [6.172537, 6.368746, 11.902756], [8.302861, 4.867407, 11.642374], [6.150052, 1.811569, 11.019777], [8.292443, 0.264134, 10.754339], [6.168233, 4.345994, 10.149429], [8.288558, 2.81799, 9.851532], [6.164848, 6.90107, 9.247812], [8.305063, 5.353278, 8.983361], [6.154594, 2.300965, 8.357718], [8.28425, 0.795532, 8.103326], [6.166179, 4.812639, 7.479534], [8.259458, 3.321108, 7.146116], [6.184594, 0.269132, 6.653514], [8.339405, 5.924593, 6.454126], [6.092882, 2.809657, 5.736459], [8.31733, 1.109398, 5.426117]]}}, {"cell": "Σ7(21-30) tilt boundary with one Mo", "site": "in place of one Ru, 0.1 Å from site 3, 11 neighbours at 2.40–3.08 Å and the next at 3.52", "energy_from_the_grain_eV": -0.015, "k_mesh": [4, 5, 2], "energy_eV": -517444.5136224108, "stress_GPa": [[-2.4463, -0.0079, -0.4318], [-0.0079, -1.6953, 0.0676], [-0.4318, 0.0676, -0.401]], "total_site_moment_bohr_magnetons": 0.0, "start_made_by": "relaxation in the learned potential PET-OMat", "start_angstrom": {"symbols": ["Ru", "Ru", "Ru", "Ru", "Ru", "Ru", "Ru", "Ru", "Ru", "Ru", "Ru", "Ru", "Ru", "Ru", "Ru", "Ru", "Ru", "Ru", "Ru", "Ru", "Ru", "Ru", "Ru", "Ru", "Ru", "Ru", "Ru", "Ru", "Ru", "Ru", "Ru", "Ru", "Ru", "Ru", "Ru", "Ru", "Ru", "Ru", "Ru", "Ru", "Ru", "Ru", "Ru", "Ru", "Ru", "Ru", "Ru", "Ru", "Ru", "Ru", "Ru", "Ru", "Ru", "Ru", "Ru", "Ru", "Ru", "Ru", "Ru", "Ru", "Ru", "Ru", "Ru", "Ru", "Ru", "Mo", "Ru", "Ru", "Ru", "Ru", "Ru", "Ru", "Ru", "Ru", "Ru", "Ru", "Ru", "Ru", "Ru", "Ru", "Ru", "Ru", "Ru", "Ru", "Ru", "Ru", "Ru", "Ru"], "cell": [[8.5232, 0.0, 0.0], [0.0, 7.153318, 0.0], [1.70464, 0.0, 19.963102]], "positions": [[2.789463, 2.475169, 15.390331], [4.815426, 0.77843, 15.723966], [2.793054, 4.810348, 16.426694], [4.910195, 3.316848, 16.627346], [2.722187, 0.267918, 17.117688], [4.890208, 5.929105, 17.459716], [2.746492, 2.791901, 18.073561], [4.875395, 1.288828, 18.335262], [2.764119, 5.389832, 18.954317], [4.885113, 3.843506, 19.22118], [2.746236, 0.771091, 19.825189], [3.182288, 6.394502, 0.164137], [1.043833, 3.326484, 0.763394], [3.16307, 1.778543, 1.031324], [1.049983, 5.872314, 1.657462], [3.181722, 4.37154, 1.912037], [1.038958, 1.241004, 2.524582], [3.203358, 6.896086, 2.852726], [1.016629, 3.848778, 3.368517], [3.133126, 2.348878, 3.572547], [1.125768, 6.400581, 4.266868], [3.146107, 4.69523, 4.594841], [1.879678, 6.05208, 14.588876], [4.11384, 4.354594, 14.254518], [1.877154, 1.234854, 13.551545], [4.019825, 6.89504, 13.350909], [1.946709, 3.845115, 12.863857], [4.040408, 2.353749, 12.518405], [1.923725, 6.371069, 11.903336], [4.05421, 4.866819, 11.644371], [1.905122, 1.813713, 11.023976], [4.045281, 0.265802, 10.754004], [1.924299, 4.3488, 10.155418], [4.044825, 2.821343, 9.854496], [1.919541, 6.904523, 9.249647], [4.06387, 5.3578, 8.980275], [1.915412, 2.30512, 8.364126], [4.044342, 0.799372, 8.100588], [1.931415, 4.816269, 7.501103], [4.020725, 3.326678, 7.140455], [1.949381, 0.290731, 6.651733], [4.071531, 5.938343, 6.439392], [1.831441, 2.830018, 5.755768], [4.078576, 1.137186, 5.414451], [7.052328, 2.473861, 15.389953], [9.078839, 0.779378, 15.724141], [7.053012, 4.809561, 16.426431], [9.172464, 3.318559, 16.630652], [6.982959, 0.267693, 17.116189], [9.151525, 5.930132, 17.457134], [7.00551, 2.791235, 18.072055], [9.136975, 1.289414, 18.331309], [7.026738, 5.389008, 18.953488], [9.1471, 3.840847, 19.222446], [7.007928, 0.771623, 19.824365], [7.442791, 6.395802, 0.16263], [5.303279, 3.32768, 0.76062], [7.424928, 1.782298, 1.025855], [5.318242, 5.869693, 1.661133], [7.447429, 4.375385, 1.909601], [5.297374, 1.240247, 2.521661], [7.470369, 6.905136, 2.861417], [5.274335, 3.844091, 3.353235], [7.398471, 2.339461, 3.563871], [5.363365, 6.394196, 4.25789], [7.383949, 4.732513, 4.644943], [6.140584, 6.052874, 14.588617], [8.37416, 4.355436, 14.255821], [6.13752, 1.235784, 13.551449], [8.281516, 6.895303, 13.352634], [6.207635, 3.845339, 12.859938], [8.302865, 2.353984, 12.52025], [6.184448, 6.370835, 11.904308], [8.317251, 4.86706, 11.647126], [6.164158, 1.812244, 11.02484], [8.306159, 0.267363, 10.758762], [6.181498, 4.346712, 10.157204], [8.304101, 2.819892, 9.859485], [6.181923, 6.901577, 9.248224], [8.319826, 5.350945, 8.995229], [6.171197, 2.30065, 8.360619], [8.302365, 0.807738, 8.10876], [6.184176, 4.821206, 7.481305], [8.282477, 3.32825, 7.168706], [6.20233, 0.258142, 6.649855], [8.369818, 5.945025, 6.476279], [6.127207, 2.806226, 5.753465], [8.341734, 1.127028, 5.416834]]}, "relaxed_by_dft_angstrom": {"symbols": ["Ru", "Ru", "Ru", "Ru", "Ru", "Ru", "Ru", "Ru", "Ru", "Ru", "Ru", "Ru", "Ru", "Ru", "Ru", "Ru", "Ru", "Ru", "Ru", "Ru", "Ru", "Ru", "Ru", "Ru", "Ru", "Ru", "Ru", "Ru", "Ru", "Ru", "Ru", "Ru", "Ru", "Ru", "Ru", "Ru", "Ru", "Ru", "Ru", "Ru", "Ru", "Ru", "Ru", "Ru", "Ru", "Ru", "Ru", "Ru", "Ru", "Ru", "Ru", "Ru", "Ru", "Ru", "Ru", "Ru", "Ru", "Ru", "Ru", "Ru", "Ru", "Ru", "Ru", "Ru", "Ru", "Mo", "Ru", "Ru", "Ru", "Ru", "Ru", "Ru", "Ru", "Ru", "Ru", "Ru", "Ru", "Ru", "Ru", "Ru", "Ru", "Ru", "Ru", "Ru", "Ru", "Ru", "Ru", "Ru"], "cell": [[8.5232, 0.0, 0.0], [0.0, 7.153318, 0.0], [1.70464, 0.0, 19.963102]], "positions": [[2.785106, 2.475254, 15.393504], [4.814717, 0.777849, 15.723576], [2.792999, 4.811032, 16.428042], [4.90752, 3.31643, 16.62609], [2.721568, 0.270057, 17.116682], [4.888268, 5.931057, 17.458379], [2.744709, 2.79238, 18.076792], [4.874629, 1.291074, 18.33373], [2.763697, 5.392308, 18.954062], [4.882352, 3.847014, 19.219049], [2.745017, 0.772743, 19.82358], [3.180398, 6.39585, 0.161966], [1.041347, 3.328804, 0.765659], [3.158776, 1.782504, 1.032759], [1.044975, 5.869545, 1.657906], [3.180937, 4.374703, 1.911115], [1.034434, 1.245198, 2.522172], [3.196589, 6.901009, 2.838682], [1.017631, 3.849913, 3.372075], [3.135297, 2.352424, 3.574601], [1.126588, 6.409778, 4.263665], [3.151035, 4.70138, 4.588843], [1.882445, 6.050139, 14.587451], [4.115028, 4.352935, 14.255535], [1.8794, 1.232293, 13.552588], [4.022421, 6.892164, 13.350756], [1.947259, 3.84445, 12.86477], [4.041925, 2.352586, 12.519473], [1.925146, 6.368604, 11.902793], [4.054899, 4.865546, 11.645657], [1.903993, 1.812192, 11.025924], [4.047786, 0.264627, 10.75502], [1.927454, 4.346135, 10.156906], [4.046136, 2.817661, 9.853898], [1.922178, 6.902451, 9.249649], [4.066693, 5.354217, 8.984665], [1.919776, 2.295234, 8.367977], [4.049222, 0.790803, 8.10226], [1.934711, 4.813618, 7.508613], [4.023161, 3.322899, 7.14506], [1.953116, 0.288715, 6.65042], [4.087103, 5.92924, 6.437557], [1.830221, 2.838243, 5.758574], [4.064538, 1.136555, 5.419592], [7.048114, 2.474347, 15.391717], [9.078587, 0.779978, 15.723317], [7.051799, 4.810298, 16.427337], [9.169844, 3.31743, 16.629395], [6.982539, 0.269813, 17.113837], [9.149617, 5.932292, 17.453167], [7.004347, 2.791986, 18.07357], [9.135854, 1.29063, 18.330855], [7.027217, 5.392296, 18.95179], [9.145558, 3.843051, 19.220526], [7.004708, 0.773565, 19.824498], [7.442763, 6.397841, 0.161354], [5.302815, 3.330122, 0.758929], [7.422602, 1.786897, 1.024602], [5.314368, 5.871104, 1.655359], [7.441678, 4.376319, 1.906342], [5.298485, 1.247103, 2.517809], [7.464451, 6.904628, 2.843383], [5.275321, 3.848169, 3.354889], [7.39987, 2.338075, 3.57013], [5.354659, 6.405109, 4.252471], [7.363347, 4.760867, 4.642843], [6.144073, 6.051536, 14.586606], [8.375722, 4.353912, 14.256204], [6.138126, 1.232943, 13.551562], [8.283635, 6.892901, 13.352771], [6.208543, 3.845181, 12.860707], [8.304478, 2.352207, 12.524442], [6.186033, 6.366745, 11.903716], [8.3189, 4.866576, 11.648325], [6.164606, 1.809459, 11.025394], [8.309053, 0.265251, 10.75997], [6.183667, 4.342813, 10.15982], [8.304924, 2.814598, 9.859244], [6.184878, 6.89929, 9.250816], [8.324049, 5.347863, 8.99725], [6.170738, 2.295038, 8.362135], [8.300978, 0.800674, 8.106742], [6.185866, 4.813087, 7.487724], [8.287161, 3.324077, 7.188185], [6.205592, 0.255864, 6.643468], [8.383396, 5.934495, 6.46983], [6.129968, 2.805522, 5.750727], [8.342768, 1.131793, 5.423834]]}}, {"cell": "Σ7(21-30) tilt boundary with one Mo", "site": "in place of one Ru, 0.0 Å from site 8, with like sites only 2.66 Å apart, 12 neighbours at 2.64–2.74 Å and the next at 3.62", "energy_from_the_grain_eV": 0.009, "k_mesh": [4, 5, 2], "energy_eV": -517444.4934392883, "stress_GPa": [[-2.5337, -0.0244, -0.2618], [-0.0244, -1.9871, -0.077], [-0.2618, -0.077, 0.0096]], "total_site_moment_bohr_magnetons": 0.0, "start_made_by": "relaxation in the learned potential PET-OMat", "start_angstrom": {"symbols": ["Ru", "Ru", "Ru", "Ru", "Ru", "Ru", "Ru", "Ru", "Ru", "Ru", "Ru", "Ru", "Ru", "Ru", "Ru", "Ru", "Ru", "Ru", "Ru", "Ru", "Ru", "Ru", "Ru", "Ru", "Ru", "Ru", "Ru", "Ru", "Ru", "Ru", "Ru", "Ru", "Ru", "Ru", "Mo", "Ru", "Ru", "Ru", "Ru", "Ru", "Ru", "Ru", "Ru", "Ru", "Ru", "Ru", "Ru", "Ru", "Ru", "Ru", "Ru", "Ru", "Ru", "Ru", "Ru", "Ru", "Ru", "Ru", "Ru", "Ru", "Ru", "Ru", "Ru", "Ru", "Ru", "Ru", "Ru", "Ru", "Ru", "Ru", "Ru", "Ru", "Ru", "Ru", "Ru", "Ru", "Ru", "Ru", "Ru", "Ru", "Ru", "Ru", "Ru", "Ru", "Ru", "Ru", "Ru", "Ru"], "cell": [[8.5232, 0.0, 0.0], [0.0, 7.153318, 0.0], [1.70464, 0.0, 19.963102]], "positions": [[2.79331, 2.47276, 15.392697], [4.818014, 0.777813, 15.729999], [2.794134, 4.810374, 16.429752], [4.913228, 3.31744, 16.63275], [2.72537, 0.266967, 17.123949], [4.893621, 5.927539, 17.466048], [2.749241, 2.79144, 18.078841], [4.879838, 1.288699, 18.340598], [2.769101, 5.387119, 18.959835], [4.890252, 3.840226, 19.228899], [2.751367, 0.768552, 19.832064], [3.18744, 6.393936, 0.1678], [1.048723, 3.322879, 0.770562], [3.169217, 1.775301, 1.038801], [1.059378, 5.874397, 1.657365], [3.18979, 4.370804, 1.921445], [1.046262, 1.234103, 2.533431], [3.213847, 6.896746, 2.876802], [1.026966, 3.846807, 3.367394], [3.140712, 2.353429, 3.568832], [1.118809, 6.382103, 4.264914], [3.149317, 4.694591, 4.611842], [1.880477, 6.048918, 14.589282], [4.114776, 4.355163, 14.25641], [1.871871, 1.236416, 13.554576], [4.017821, 6.896393, 13.353946], [1.942208, 3.851302, 12.870492], [4.035256, 2.356948, 12.517619], [1.916424, 6.368969, 11.907886], [4.04629, 4.872094, 11.640131], [1.897547, 1.82117, 11.018356], [4.05006, 0.271934, 10.760281], [1.915641, 4.342922, 10.158517], [4.036534, 2.821016, 9.852648], [1.9132, 6.910358, 9.241474], [4.060026, 5.355231, 8.973484], [1.90596, 2.322605, 8.363409], [4.042285, 0.811436, 8.091408], [1.917522, 4.827651, 7.460296], [4.008887, 3.333582, 7.133715], [1.941537, 0.274789, 6.628831], [4.080963, 5.945396, 6.448433], [1.837752, 2.813367, 5.743965], [4.086088, 1.125551, 5.401178], [7.052201, 2.471627, 15.39339], [9.079811, 0.777212, 15.729418], [7.056077, 4.808775, 16.430257], [9.174843, 3.3163, 16.631119], [6.986778, 0.266459, 17.122916], [9.154685, 5.927421, 17.465992], [7.011007, 2.791156, 18.079404], [9.141161, 1.288541, 18.340205], [7.030937, 5.386676, 18.960488], [9.151748, 3.840201, 19.228237], [7.012751, 0.768356, 19.832392], [7.448321, 6.393989, 0.167331], [5.309947, 3.322956, 0.77142], [7.430551, 1.775154, 1.038487], [5.320531, 5.874353, 1.659908], [7.451551, 4.371159, 1.920579], [5.307721, 1.234905, 2.534933], [7.474943, 6.897597, 2.873825], [5.288901, 3.846508, 3.368686], [7.404367, 2.354667, 3.567442], [5.385192, 6.384992, 4.269882], [7.411291, 4.694227, 4.610251], [6.137871, 6.054146, 14.592821], [8.367842, 4.355387, 14.256], [6.134069, 1.238501, 13.552171], [8.276803, 6.894699, 13.355221], [6.204048, 3.848666, 12.856991], [8.298202, 2.357033, 12.517169], [6.179816, 6.365644, 11.907327], [8.313364, 4.871367, 11.639942], [6.159772, 1.825764, 11.020157], [8.289459, 0.271885, 10.760241], [6.177625, 4.348542, 10.154318], [8.299709, 2.819782, 9.85226], [6.175235, 6.909344, 9.245304], [8.31171, 5.354517, 8.974192], [6.166316, 2.315406, 8.360647], [8.29297, 0.809386, 8.09207], [6.181127, 4.82239, 7.470601], [8.273418, 3.331083, 7.134719], [6.200654, 0.278723, 6.64213], [8.336163, 5.944642, 6.446041], [6.100879, 2.81403, 5.746836], [8.339469, 1.121954, 5.400951]]}, "relaxed_by_dft_angstrom": {"symbols": ["Ru", "Ru", "Ru", "Ru", "Ru", "Ru", "Ru", "Ru", "Ru", "Ru", "Ru", "Ru", "Ru", "Ru", "Ru", "Ru", "Ru", "Ru", "Ru", "Ru", "Ru", "Ru", "Ru", "Ru", "Ru", "Ru", "Ru", "Ru", "Ru", "Ru", "Ru", "Ru", "Ru", "Ru", "Mo", "Ru", "Ru", "Ru", "Ru", "Ru", "Ru", "Ru", "Ru", "Ru", "Ru", "Ru", "Ru", "Ru", "Ru", "Ru", "Ru", "Ru", "Ru", "Ru", "Ru", "Ru", "Ru", "Ru", "Ru", "Ru", "Ru", "Ru", "Ru", "Ru", "Ru", "Ru", "Ru", "Ru", "Ru", "Ru", "Ru", "Ru", "Ru", "Ru", "Ru", "Ru", "Ru", "Ru", "Ru", "Ru", "Ru", "Ru", "Ru", "Ru", "Ru", "Ru", "Ru", "Ru"], "cell": [[8.5232, 0.0, 0.0], [0.0, 7.153318, 0.0], [1.70464, 0.0, 19.963102]], "positions": [[2.789237, 2.472616, 15.396964], [4.819319, 0.775441, 15.731682], [2.79286, 4.811083, 16.430952], [4.910126, 3.316521, 16.632966], [2.725034, 0.268315, 17.124419], [4.891621, 5.92871, 17.4677], [2.74804, 2.792365, 18.08151], [4.878481, 1.289745, 18.341552], [2.769843, 5.387807, 18.961057], [4.887999, 3.840696, 19.230287], [2.749587, 0.769331, 19.832178], [3.186982, 6.394198, 0.168126], [1.047383, 3.323244, 0.77199], [3.1668, 1.775141, 1.039108], [1.057646, 5.873569, 1.657411], [3.188965, 4.371516, 1.922449], [1.044488, 1.234595, 2.534344], [3.211372, 6.896668, 2.874741], [1.026229, 3.848372, 3.369563], [3.137645, 2.353222, 3.567144], [1.117761, 6.382109, 4.266254], [3.150395, 4.693562, 4.611574], [1.883782, 6.052685, 14.588632], [4.11543, 4.353012, 14.256208], [1.870901, 1.238529, 13.556405], [4.020244, 6.896059, 13.356891], [1.943786, 3.854205, 12.865201], [4.03559, 2.355427, 12.512516], [1.91849, 6.370233, 11.907615], [4.046741, 4.875285, 11.640658], [1.897273, 1.817253, 11.017779], [4.051783, 0.270331, 10.760706], [1.918136, 4.342771, 10.160678], [4.036298, 2.81847, 9.852839], [1.911834, 6.906187, 9.237389], [4.061923, 5.353818, 8.971043], [1.908734, 2.322218, 8.363875], [4.045753, 0.807393, 8.090603], [1.922474, 4.826438, 7.454443], [4.00995, 3.334341, 7.132493], [1.942771, 0.281534, 6.624594], [4.083211, 5.946319, 6.447112], [1.833127, 2.812924, 5.742659], [4.086979, 1.127324, 5.3981], [7.048237, 2.472357, 15.395652], [9.076411, 0.774303, 15.732504], [7.056131, 4.810578, 16.431545], [9.172053, 3.315463, 16.631717], [6.986617, 0.268287, 17.127087], [9.153061, 5.928185, 17.468437], [7.0096, 2.79186, 18.081858], [9.140744, 1.290125, 18.341539], [7.030797, 5.387495, 18.961394], [9.149785, 3.840663, 19.229525], [7.011401, 0.769317, 19.832327], [7.448172, 6.393703, 0.167451], [5.308909, 3.323239, 0.772786], [7.428279, 1.775338, 1.038863], [5.318947, 5.873048, 1.660128], [7.450451, 4.371734, 1.92114], [5.30616, 1.234906, 2.534941], [7.473319, 6.897982, 2.870991], [5.289048, 3.846767, 3.372599], [7.401514, 2.354968, 3.567125], [5.384487, 6.385097, 4.267267], [7.411536, 4.693822, 4.609081], [6.142863, 6.053135, 14.590592], [8.372788, 4.352703, 14.254703], [6.13367, 1.238772, 13.550134], [8.27895, 6.895178, 13.35708], [6.204882, 3.849359, 12.858324], [8.299293, 2.355521, 12.513607], [6.180885, 6.362575, 11.905945], [8.31338, 4.875217, 11.639389], [6.159496, 1.823291, 11.016147], [8.294141, 0.272972, 10.76004], [6.179357, 4.351041, 10.159416], [8.300876, 2.818166, 9.851656], [6.175125, 6.909249, 9.246318], [8.313806, 5.354625, 8.971223], [6.169369, 2.318115, 8.365204], [8.291848, 0.80707, 8.090644], [6.183952, 4.823799, 7.462688], [8.275801, 3.33105, 7.134682], [6.199379, 0.274576, 6.641517], [8.341896, 5.944882, 6.446713], [6.102231, 2.809179, 5.747331], [8.33623, 1.12206, 5.403904]]}}, {"cell": "clean (11-22) twin boundary", "k_mesh": [5, 5, 2], "energy_eV": -471251.61963105586, "stress_GPa": [[1.8758, 0.0, -0.0], [0.0, 1.0378, 0.0626], [-0.0, 0.0626, -0.0302]], "total_site_moment_bohr_magnetons": 0.0, "start_made_by": "relaxation in the learned potential PET-OMat", "start_angstrom": {"symbols": ["Ru", "Ru", "Ru", "Ru", "Ru", "Ru", "Ru", "Ru", "Ru", "Ru", "Ru", "Ru", "Ru", "Ru", "Ru", "Ru", "Ru", "Ru", "Ru", "Ru", "Ru", "Ru", "Ru", "Ru", "Ru", "Ru", "Ru", "Ru", "Ru", "Ru", "Ru", "Ru", "Ru", "Ru", "Ru", "Ru", "Ru", "Ru", "Ru", "Ru", "Ru", "Ru", "Ru", "Ru", "Ru", "Ru", "Ru", "Ru", "Ru", "Ru", "Ru", "Ru", "Ru", "Ru", "Ru", "Ru", "Ru", "Ru", "Ru", "Ru", "Ru", "Ru", "Ru", "Ru", "Ru", "Ru", "Ru", "Ru", "Ru", "Ru", "Ru", "Ru", "Ru", "Ru", "Ru", "Ru", "Ru", "Ru", "Ru", "Ru"], "cell": [[4.682946, 5.046903, -0.0], [-4.682946, 5.046903, -0.0], [0.0, -1.429956, 23.09771]], "positions": [[1.936356, 5.600171, 18.012226], [-1.932537, 3.076719, 18.012226], [-0.398132, -0.16113, 19.093845], [0.40195, 2.362321, 19.093845], [1.94678, 4.169196, 20.263036], [-1.942961, 1.645745, 20.263036], [-0.384989, 3.447389, 21.38852], [0.388808, 0.923937, 21.38852], [-2.73082, 2.715819, 22.542495], [2.734638, 5.239271, 22.542495], [-0.389347, 8.474634, 0.574299], [0.393165, 5.951182, 0.574299], [1.956483, 2.696162, 1.728274], [-1.952665, 5.219613, 1.728274], [-0.394693, 7.021257, 2.853759], [-4.284434, 4.497806, 2.853759], [-2.739604, 6.30468, 4.02295], [2.743423, 3.781229, 4.02295], [-0.405117, 5.590282, 5.104569], [0.408935, 8.113734, 5.104569], [-0.401537, 6.307587, 16.762403], [0.405355, 3.784136, 16.762403], [1.936608, 5.595296, 15.511534], [2.750156, 3.071845, 15.511534], [-0.398147, 4.881123, 14.43096], [0.401965, 2.357672, 14.43096], [1.9464, 4.161735, 13.259635], [-1.942581, 1.638284, 13.259635], [-0.386938, 3.440941, 12.138965], [0.390757, 5.964393, 12.138965], [1.954535, 2.702609, 10.977829], [2.73223, 5.22606, 10.977829], [-0.395073, 1.981815, 9.85716], [0.398891, 4.505266, 9.85716], [1.943326, 6.30933, 8.685835], [2.743438, 3.785878, 8.685835], [-0.404865, 5.595157, 7.605261], [0.408683, 3.071705, 7.605261], [1.939936, 4.882866, 6.354392], [-1.936118, 7.406317, 6.354392], [-2.74659, 5.600171, 18.012226], [2.750408, 3.076719, 18.012226], [-0.398132, 4.885773, 19.093845], [0.40195, 7.409224, 19.093845], [-2.736166, 4.169196, 20.263036], [-1.942961, 6.692647, 20.263036], [4.297956, 3.447389, 21.38852], [0.388808, 5.97084, 21.38852], [1.952126, 2.715819, 22.542495], [-1.948308, 5.239271, 22.542495], [-0.389347, 3.427731, 0.574299], [0.393165, 0.904279, 0.574299], [1.956483, 7.743064, 1.728274], [2.730281, 5.219613, 1.728274], [-0.394693, 1.974354, 2.853759], [0.398511, 4.497806, 2.853759], [1.943341, 6.30468, 4.02295], [-1.939523, 3.781229, 4.02295], [-0.405117, 0.54338, 5.104569], [0.408935, 3.066831, 5.104569], [-0.401537, 1.260684, 16.762403], [-4.277591, 3.784136, 16.762403], [-2.746338, 5.595296, 15.511534], [-1.93279, 3.071845, 15.511534], [-0.398147, -0.16578, 14.43096], [0.401965, 7.404574, 14.43096], [-2.736546, 4.161735, 13.259635], [-1.942581, 6.685187, 13.259635], [-0.386938, 8.487844, 12.138965], [0.390757, 0.91749, 12.138965], [-2.728411, 2.702609, 10.977829], [-1.950716, 5.22606, 10.977829], [-0.395073, 7.028718, 9.85716], [-4.284054, 4.505266, 9.85716], [-2.73962, 6.30933, 8.685835], [-1.939508, 3.785878, 8.685835], [-0.404865, 0.548254, 7.605261], [0.408683, 8.118608, 7.605261], [-2.743009, 4.882866, 6.354392], [-1.936118, 2.359414, 6.354392]]}, "relaxed_by_dft_angstrom": {"symbols": ["Ru", "Ru", "Ru", "Ru", "Ru", "Ru", "Ru", "Ru", "Ru", "Ru", "Ru", "Ru", "Ru", "Ru", "Ru", "Ru", "Ru", "Ru", "Ru", "Ru", "Ru", "Ru", "Ru", "Ru", "Ru", "Ru", "Ru", "Ru", "Ru", "Ru", "Ru", "Ru", "Ru", "Ru", "Ru", "Ru", "Ru", "Ru", "Ru", "Ru", "Ru", "Ru", "Ru", "Ru", "Ru", "Ru", "Ru", "Ru", "Ru", "Ru", "Ru", "Ru", "Ru", "Ru", "Ru", "Ru", "Ru", "Ru", "Ru", "Ru", "Ru", "Ru", "Ru", "Ru", "Ru", "Ru", "Ru", "Ru", "Ru", "Ru", "Ru", "Ru", "Ru", "Ru", "Ru", "Ru", "Ru", "Ru", "Ru", "Ru"], "cell": [[4.682946, 5.046903, 0.0], [-4.682946, 5.046903, 0.0], [0.0, -1.429956, 23.09771]], "positions": [[1.939258, 5.599033, 18.01309], [-1.93544, 3.075581, 18.01309], [-0.406529, -0.155664, 19.085657], [0.410347, 2.367787, 19.085657], [1.948109, 4.169616, 20.267463], [-1.94429, 1.646165, 20.267463], [-0.388038, 3.449269, 21.385978], [0.391856, 0.925818, 21.385978], [-2.73107, 2.711311, 22.546359], [2.734889, 5.234763, 22.546359], [-0.389597, 8.479142, 0.570435], [0.393416, 5.95569, 0.570435], [1.953435, 2.694281, 1.730817], [-1.949617, 5.217732, 1.730817], [-0.393364, 7.020837, 2.849332], [-4.285763, 4.497385, 2.849332], [-2.748002, 6.299214, 4.031138], [2.75182, 3.775763, 4.031138], [-0.402215, 5.59142, 5.103704], [0.406033, 8.114872, 5.103704], [-0.407131, 6.328487, 16.761617], [0.41095, 3.805036, 16.761617], [1.941139, 5.592477, 15.512982], [2.745625, 3.069026, 15.512982], [-0.407214, 4.881771, 14.439165], [0.411032, 2.35832, 14.439165], [1.949992, 4.158378, 13.253565], [-1.946174, 1.634926, 13.253565], [-0.389799, 3.446224, 12.144681], [0.393618, 5.969675, 12.144681], [1.951674, 2.697327, 10.972114], [2.735091, 5.220778, 10.972114], [-0.391481, 1.985172, 9.86323], [0.395299, 4.508624, 9.86323], [1.934259, 6.308682, 8.67763], [2.752505, 3.78523, 8.67763], [-0.400334, 5.597976, 7.603812], [0.404152, 3.074524, 7.603812], [1.934342, 4.861966, 6.355178], [-1.930523, 7.385417, 6.355178], [-2.743688, 5.599033, 18.01309], [2.747506, 3.075581, 18.01309], [-0.406529, 4.891239, 19.085657], [0.410347, 7.41469, 19.085657], [-2.734837, 4.169616, 20.267463], [-1.94429, 6.693068, 20.267463], [4.294908, 3.449269, 21.385978], [0.391856, 5.972721, 21.385978], [1.951876, 2.711311, 22.546359], [-1.948057, 5.234763, 22.546359], [-0.389597, 3.432239, 0.570435], [0.393416, 0.908787, 0.570435], [1.953435, 7.741184, 1.730817], [2.733329, 5.217732, 1.730817], [-0.393364, 1.973934, 2.849332], [0.397183, 4.497385, 2.849332], [1.934944, 6.299214, 4.031138], [-1.931126, 3.775763, 4.031138], [-0.402215, 0.544517, 5.103704], [0.406033, 3.067969, 5.103704], [-0.407131, 1.281584, 16.761617], [-4.271996, 3.805036, 16.761617], [-2.741807, 5.592477, 15.512982], [-1.937321, 3.069026, 15.512982], [-0.407214, -0.165132, 14.439165], [0.411032, 7.405223, 14.439165], [-2.732954, 4.158378, 13.253565], [-1.946174, 6.681829, 13.253565], [-0.389799, 8.493127, 12.144681], [0.393618, 0.922772, 12.144681], [-2.731272, 2.697327, 10.972114], [-1.947855, 5.220778, 10.972114], [-0.391481, 7.032075, 9.86323], [-4.287647, 4.508624, 9.86323], [-2.748687, 6.308682, 8.67763], [-1.930441, 3.78523, 8.67763], [-0.400334, 0.551073, 7.603812], [0.404152, 8.121427, 7.603812], [-2.748604, 4.861966, 6.355178], [-1.930523, 2.338514, 6.355178]]}}, {"cell": "(11-22) twin boundary with one Mo", "site": "in place of one Ru, 0.0 Å from site 1, with like sites only 2.50 Å apart, 11 neighbours at 2.49–2.79 Å and the next at 3.60", "energy_from_the_grain_eV": -0.022, "k_mesh": [5, 5, 2], "energy_eV": -470328.79100172844, "stress_GPa": [[1.3003, -0.0105, -0.1357], [-0.0105, 0.4146, 0.033], [-0.1357, 0.033, -0.5032]], "total_site_moment_bohr_magnetons": 0.0, "start_made_by": "relaxation in the learned potential PET-OMat", "start_angstrom": {"symbols": ["Ru", "Ru", "Ru", "Ru", "Ru", "Ru", "Ru", "Ru", "Ru", "Ru", "Ru", "Ru", "Ru", "Ru", "Ru", "Ru", "Ru", "Ru", "Ru", "Ru", "Ru", "Ru", "Ru", "Ru", "Ru", "Ru", "Ru", "Ru", "Ru", "Ru", "Ru", "Ru", "Ru", "Ru", "Ru", "Ru", "Ru", "Ru", "Ru", "Ru", "Ru", "Ru", "Ru", "Ru", "Ru", "Ru", "Ru", "Ru", "Ru", "Ru", "Ru", "Ru", "Ru", "Ru", "Ru", "Ru", "Ru", "Ru", "Ru", "Ru", "Ru", "Ru", "Ru", "Ru", "Ru", "Ru", "Ru", "Ru", "Ru", "Ru", "Ru", "Ru", "Ru", "Ru", "Ru", "Ru", "Mo", "Ru", "Ru", "Ru"], "cell": [[4.682946, 5.046903, 0.0], [-4.682946, 5.046903, 0.0], [0.0, -1.429956, 23.09771]], "positions": [[1.942118, 5.600843, 18.01898], [-1.931306, 3.077627, 18.018489], [-0.403471, -0.153077, 19.091426], [0.413447, 2.369484, 19.090276], [1.950293, 4.171395, 20.271917], [-1.942, 1.648398, 20.271666], [-0.386942, 3.45184, 21.389538], [0.392889, 0.928216, 21.389967], [-2.729532, 2.712899, 22.54862], [2.735671, 5.236122, 22.549387], [-0.390109, 8.48064, 0.571973], [0.393401, 5.957, 0.573875], [1.951808, 2.696684, 1.733123], [-1.950457, 5.220248, 1.733224], [-0.394381, 7.023408, 2.852893], [-4.283665, 4.495195, 2.843382], [-2.74965, 6.299113, 4.034107], [2.74372, 3.772692, 4.030709], [-0.403152, 5.598103, 5.106034], [0.402494, 8.127151, 5.111157], [-0.4024, 6.330473, 16.769599], [0.415442, 3.806168, 16.767135], [1.947243, 5.593511, 15.519667], [2.752104, 3.070364, 15.520539], [-0.400717, 4.881983, 14.44291], [0.417886, 2.359164, 14.449753], [1.957877, 4.160829, 13.261283], [-1.937361, 1.636831, 13.262075], [-0.379749, 3.451943, 12.157833], [0.402338, 5.973222, 12.15434], [1.962684, 2.69536, 10.980554], [2.745374, 5.222093, 10.974617], [-0.391204, 1.993582, 9.877968], [0.404489, 4.513608, 9.877389], [1.946096, 6.312224, 8.696469], [2.757847, 3.792555, 8.681382], [-0.400271, 5.598805, 7.612151], [0.412158, 3.082779, 7.615754], [1.920309, 4.856854, 6.339583], [-1.931426, 7.389641, 6.364101], [-2.740442, 5.601052, 18.019232], [2.751584, 3.078048, 18.018819], [-0.403402, 4.893741, 19.091343], [0.41332, 7.416426, 19.090172], [-2.732831, 4.171473, 20.272062], [-1.942265, 6.695091, 20.271941], [4.296064, 3.450925, 21.389322], [0.393506, 5.974606, 21.389578], [1.952281, 2.713323, 22.549533], [-1.947222, 5.236687, 22.549456], [-0.388655, 3.433136, 0.575103], [0.394311, 0.909634, 0.570272], [1.951151, 7.742591, 1.731236], [2.731886, 5.219964, 1.732222], [-0.393293, 1.980335, 2.841947], [0.396031, 4.498933, 2.85446], [1.930581, 6.301677, 4.036057], [-1.93181, 3.777084, 4.024982], [-0.412386, 0.541154, 5.09425], [0.3954, 3.060052, 5.110781], [-0.402433, 1.283054, 16.768552], [-4.267073, 3.806122, 16.768176], [-2.734723, 5.593784, 15.519949], [-1.93149, 3.0699, 15.519683], [-0.400186, -0.163302, 14.44638], [0.416956, 7.405385, 14.449048], [-2.727834, 4.159615, 13.262836], [-1.93932, 6.682785, 13.259287], [-0.384674, 8.493584, 12.159167], [0.400399, 0.924807, 12.154659], [-2.722881, 2.694838, 10.9797], [-1.936972, 5.220344, 10.982784], [-0.382666, 7.044841, 9.870842], [-4.27797, 4.51179, 9.874832], [-2.722757, 6.304212, 8.68945], [-1.923664, 3.786658, 8.683043], [-0.376156, 0.555629, 7.583192], [0.428084, 8.109009, 7.609709], [-2.734551, 4.86595, 6.359702], [-1.936898, 2.343244, 6.353952]]}, "relaxed_by_dft_angstrom": {"symbols": ["Ru", "Ru", "Ru", "Ru", "Ru", "Ru", "Ru", "Ru", "Ru", "Ru", "Ru", "Ru", "Ru", "Ru", "Ru", "Ru", "Ru", "Ru", "Ru", "Ru", "Ru", "Ru", "Ru", "Ru", "Ru", "Ru", "Ru", "Ru", "Ru", "Ru", "Ru", "Ru", "Ru", "Ru", "Ru", "Ru", "Ru", "Ru", "Ru", "Ru", "Ru", "Ru", "Ru", "Ru", "Ru", "Ru", "Ru", "Ru", "Ru", "Ru", "Ru", "Ru", "Ru", "Ru", "Ru", "Ru", "Ru", "Ru", "Ru", "Ru", "Ru", "Ru", "Ru", "Ru", "Ru", "Ru", "Ru", "Ru", "Ru", "Ru", "Ru", "Ru", "Ru", "Ru", "Ru", "Ru", "Mo", "Ru", "Ru", "Ru"], "cell": [[4.682946, 5.046903, 0.0], [-4.682946, 5.046903, 0.0], [0.0, -1.429956, 23.09771]], "positions": [[1.941806, 5.600623, 18.017939], [-1.932774, 3.0768, 18.018477], [-0.404068, -0.153711, 19.091146], [0.413918, 2.369715, 19.090496], [1.95094, 4.170184, 20.27212], [-1.943846, 1.647117, 20.271862], [-0.387259, 3.450616, 21.387678], [0.392329, 0.926336, 21.389327], [-2.730061, 2.712544, 22.54877], [2.735041, 5.235091, 22.548931], [-0.390997, 8.479221, 0.569541], [0.392277, 5.956616, 0.57349], [1.950411, 2.695435, 1.732591], [-1.951031, 5.218963, 1.732559], [-0.393895, 7.023515, 2.850081], [-4.283707, 4.496111, 2.843277], [-2.749701, 6.29873, 4.033203], [2.739584, 3.76916, 4.027198], [-0.402132, 5.59325, 5.102592], [0.399616, 8.12181, 5.114202], [-0.401029, 6.331563, 16.770686], [0.413606, 3.80669, 16.767345], [1.948121, 5.594829, 15.521381], [2.753393, 3.071945, 15.520798], [-0.401207, 4.883876, 14.442613], [0.419228, 2.363278, 14.449987], [1.958103, 4.161301, 13.262554], [-1.936306, 1.638492, 13.262512], [-0.377263, 3.455686, 12.159801], [0.402727, 5.975466, 12.1554], [1.965022, 2.69849, 10.98337], [2.747266, 5.226353, 10.975461], [-0.389236, 1.995226, 9.883387], [0.409675, 4.515585, 9.878663], [1.94785, 6.3123, 8.698399], [2.755364, 3.790309, 8.684458], [-0.398916, 5.59448, 7.605792], [0.414848, 3.08499, 7.619445], [1.924817, 4.857908, 6.336037], [-1.924551, 7.388734, 6.365891], [-2.739937, 5.601231, 18.017917], [2.750425, 3.07784, 18.018723], [-0.404533, 4.892462, 19.090956], [0.412862, 7.415853, 19.090894], [-2.732986, 4.169789, 20.271701], [-1.944038, 6.693736, 20.2716], [4.295532, 3.450174, 21.388749], [0.393731, 5.973011, 21.388426], [1.951398, 2.711549, 22.548899], [-1.947896, 5.234855, 22.548407], [-0.387906, 3.430892, 0.574604], [0.393338, 0.90759, 0.570434], [1.947715, 7.742529, 1.729197], [2.73271, 5.219532, 1.734861], [-0.39356, 1.979389, 2.841089], [0.395401, 4.498957, 2.8537], [1.929075, 6.299986, 4.037429], [-1.935279, 3.773147, 4.021921], [-0.417762, 0.537604, 5.093409], [0.393244, 3.059128, 5.11704], [-0.402153, 1.283336, 16.768109], [-4.26724, 3.806918, 16.768951], [-2.734951, 5.595654, 15.520978], [-1.930473, 3.072032, 15.519134], [-0.40002, -0.16089, 14.450242], [0.417727, 7.408251, 14.451024], [-2.725748, 4.161277, 13.263117], [-1.939038, 6.68371, 13.259094], [-0.383862, 8.493481, 12.158672], [0.400549, 0.923334, 12.156901], [-2.721858, 2.696543, 10.977224], [-1.938652, 5.223501, 10.983682], [-0.382299, 7.046748, 9.870823], [-4.27966, 4.517535, 9.872292], [-2.716283, 6.305859, 8.692211], [-1.91907, 3.786281, 8.677937], [-0.373366, 0.554328, 7.580511], [0.428787, 8.101905, 7.613741], [-2.74069, 4.870788, 6.357061], [-1.944301, 2.34868, 6.352434]]}}, {"cell": "(11-22) twin boundary with one Mo", "site": "in place of one Ru, 0.0 Å from site 4, with like sites only 2.63 Å apart, 12 neighbours at 2.64–2.74 Å and the next at 3.72", "energy_from_the_grain_eV": -0.016, "k_mesh": [5, 5, 2], "energy_eV": -470328.7849807284, "stress_GPa": [[1.2988, 0.0, 0.0038], [0.0, 0.4053, 0.0617], [0.0038, 0.0617, -0.5846]], "total_site_moment_bohr_magnetons": 0.0, "start_made_by": "relaxation in the learned potential PET-OMat", "start_angstrom": {"symbols": ["Ru", "Ru", "Ru", "Ru", "Ru", "Ru", "Ru", "Ru", "Ru", "Ru", "Ru", "Ru", "Ru", "Ru", "Ru", "Ru", "Ru", "Ru", "Ru", "Ru", "Ru", "Ru", "Ru", "Ru", "Ru", "Ru", "Ru", "Ru", "Ru", "Ru", "Ru", "Ru", "Ru", "Ru", "Ru", "Ru", "Ru", "Ru", "Ru", "Ru", "Ru", "Ru", "Ru", "Ru", "Ru", "Ru", "Ru", "Ru", "Ru", "Ru", "Ru", "Ru", "Ru", "Ru", "Ru", "Ru", "Ru", "Ru", "Ru", "Ru", "Ru", "Ru", "Ru", "Ru", "Ru", "Ru", "Ru", "Ru", "Ru", "Ru", "Ru", "Mo", "Ru", "Ru", "Ru", "Ru", "Ru", "Ru", "Ru", "Ru"], "cell": [[4.682946, 5.046903, 0.0], [-4.682946, 5.046903, 0.0], [0.0, -1.429956, 23.09771]], "positions": [[1.942057, 5.600786, 18.021938], [-1.931007, 3.077479, 18.022327], [-0.40277, -0.153667, 19.094202], [0.414126, 2.369242, 19.092956], [1.951843, 4.171302, 20.27457], [-1.940332, 1.647804, 20.274449], [-0.384318, 3.451255, 21.392316], [0.395592, 0.928048, 21.392183], [-2.72706, 2.713383, 22.551623], [2.738864, 5.236881, 22.551488], [-0.38567, 8.481202, 0.575105], [0.397627, 5.957726, 0.575051], [1.957541, 2.696741, 1.734299], [-1.945642, 5.219947, 1.734106], [-0.388936, 7.022475, 2.853015], [-4.281909, 4.498825, 2.851768], [-2.744103, 6.301657, 4.031274], [2.755166, 3.77801, 4.032327], [-0.396992, 5.592539, 5.105102], [0.409199, 8.117654, 5.106456], [-0.404195, 6.32903, 16.770494], [0.413856, 3.806008, 16.770179], [1.944225, 5.595189, 15.523406], [2.746993, 3.071577, 15.526594], [-0.405251, 4.879877, 14.442041], [0.414959, 2.352866, 14.453008], [1.955423, 4.16215, 13.264557], [-1.942226, 1.646175, 13.260254], [-0.378338, 3.443833, 12.153353], [0.398829, 5.97484, 12.164991], [1.950598, 2.706245, 10.978193], [2.743042, 5.22307, 10.976608], [-0.387504, 1.989344, 9.869168], [0.397866, 4.509468, 9.853368], [1.939854, 6.308621, 8.675078], [2.756552, 3.776797, 8.679035], [-0.395502, 5.605119, 7.60728], [0.407109, 3.081643, 7.603745], [1.937579, 4.862885, 6.352243], [-1.923288, 7.388142, 6.345946], [-2.739893, 5.600675, 18.022669], [2.752291, 3.078959, 18.02083], [-0.40269, 4.893146, 19.09444], [0.413549, 7.415959, 19.092774], [-2.731248, 4.171188, 20.274857], [-1.940272, 6.694896, 20.274627], [4.298405, 3.451202, 21.392232], [0.395699, 5.974856, 21.392457], [1.955774, 2.713365, 22.551693], [-1.944017, 5.236835, 22.551485], [-0.385576, 3.43424, 0.57505], [0.397648, 0.910771, 0.574695], [1.957382, 7.743529, 1.734428], [2.737316, 5.220179, 1.733802], [-0.389177, 1.97543, 2.85218], [0.401456, 4.49926, 2.851583], [1.939625, 6.302679, 4.034], [-1.926822, 3.778177, 4.031294], [-0.396974, 0.545626, 5.105519], [0.409502, 3.06962, 5.104847], [-0.404281, 1.281573, 16.769021], [-4.267996, 3.804951, 16.772661], [-2.736421, 5.593247, 15.525707], [-1.932624, 3.068241, 15.528326], [-0.405025, -0.1664, 14.448388], [0.409903, 7.397346, 14.448274], [-2.733222, 4.157722, 13.268988], [-1.93569, 6.690076, 13.269889], [-0.386307, 8.493767, 12.147523], [0.383879, 0.916499, 12.15157], [-2.730168, 2.693314, 10.975079], [-1.943622, 5.223736, 10.975119], [-0.38244, 7.037493, 9.862981], [-4.296646, 4.519321, 9.867679], [-2.748113, 6.311952, 8.669805], [-1.917907, 3.78163, 8.668382], [-0.397441, 0.55697, 7.606619], [0.406809, 8.128702, 7.602958], [-2.743099, 4.865284, 6.352634], [-1.928521, 2.335965, 6.350406]]}, "relaxed_by_dft_angstrom": {"symbols": ["Ru", "Ru", "Ru", "Ru", "Ru", "Ru", "Ru", "Ru", "Ru", "Ru", "Ru", "Ru", "Ru", "Ru", "Ru", "Ru", "Ru", "Ru", "Ru", "Ru", "Ru", "Ru", "Ru", "Ru", "Ru", "Ru", "Ru", "Ru", "Ru", "Ru", "Ru", "Ru", "Ru", "Ru", "Ru", "Ru", "Ru", "Ru", "Ru", "Ru", "Ru", "Ru", "Ru", "Ru", "Ru", "Ru", "Ru", "Ru", "Ru", "Ru", "Ru", "Ru", "Ru", "Ru", "Ru", "Ru", "Ru", "Ru", "Ru", "Ru", "Ru", "Ru", "Ru", "Ru", "Ru", "Ru", "Ru", "Ru", "Ru", "Ru", "Ru", "Mo", "Ru", "Ru", "Ru", "Ru", "Ru", "Ru", "Ru", "Ru"], "cell": [[4.682946, 5.046903, 0.0], [-4.682946, 5.046903, 0.0], [0.0, -1.429956, 23.09771]], "positions": [[1.943742, 5.600025, 18.022603], [-1.930591, 3.078034, 18.025505], [-0.401431, -0.154187, 19.093504], [0.414894, 2.369428, 19.094621], [1.954197, 4.169755, 20.274802], [-1.940223, 1.64613, 20.274551], [-0.383024, 3.450947, 21.392601], [0.39696, 0.927181, 21.391266], [-2.726053, 2.712446, 22.55112], [2.739706, 5.236262, 22.551821], [-0.384703, 8.48033, 0.574998], [0.398174, 5.956661, 0.575271], [1.957589, 2.695961, 1.733758], [-1.944807, 5.21914, 1.733681], [-0.386737, 7.021655, 2.851698], [-4.281895, 4.498744, 2.851603], [-2.742896, 6.30049, 4.029374], [2.75663, 3.77615, 4.029979], [-0.398876, 5.590661, 5.107076], [0.408126, 8.116768, 5.10585], [-0.40199, 6.330798, 16.770849], [0.412134, 3.806723, 16.771422], [1.942287, 5.599352, 15.526286], [2.745728, 3.076062, 15.527468], [-0.405503, 4.88398, 14.442457], [0.412168, 2.358631, 14.454839], [1.951936, 4.161854, 13.262663], [-1.942134, 1.650491, 13.260922], [-0.379311, 3.443366, 12.153879], [0.397417, 5.977069, 12.166923], [1.950753, 2.704977, 10.980956], [2.745502, 5.223667, 10.976974], [-0.388785, 1.989746, 9.868199], [0.399983, 4.511197, 9.852142], [1.93658, 6.30751, 8.677458], [2.755998, 3.773349, 8.678517], [-0.398118, 5.602524, 7.608068], [0.403951, 3.081894, 7.604895], [1.937898, 4.862294, 6.350042], [-1.924255, 7.388924, 6.343691], [-2.73673, 5.602157, 18.021218], [2.75245, 3.079383, 18.020841], [-0.40188, 4.893087, 19.094653], [0.414611, 7.41603, 19.093618], [-2.729646, 4.170664, 20.275162], [-1.940303, 6.693676, 20.27576], [4.299665, 3.450445, 21.391559], [0.397115, 5.974191, 21.392027], [1.956595, 2.712906, 22.551687], [-1.943532, 5.236437, 22.551782], [-0.384231, 3.432936, 0.573952], [0.39865, 0.909481, 0.574362], [1.958026, 7.742636, 1.734336], [2.738011, 5.219765, 1.734253], [-0.388016, 1.974864, 2.850748], [0.401174, 4.49854, 2.851464], [1.939203, 6.301328, 4.033502], [-1.925751, 3.775577, 4.030505], [-0.397051, 0.544571, 5.10614], [0.412052, 3.067253, 5.103805], [-0.404348, 1.283411, 16.768204], [-4.267049, 3.805795, 16.774508], [-2.738505, 5.595079, 15.526095], [-1.932569, 3.070754, 15.530345], [-0.40273, -0.163658, 14.451126], [0.408695, 7.397647, 14.446488], [-2.733595, 4.158917, 13.268637], [-1.937684, 6.690841, 13.268313], [-0.388041, 8.495546, 12.148514], [0.381645, 0.916607, 12.153732], [-2.731629, 2.696092, 10.976138], [-1.94515, 5.226724, 10.972105], [-0.383091, 7.036592, 9.86396], [-4.297336, 4.5225, 9.867427], [-2.749291, 6.310631, 8.668394], [-1.920802, 3.780804, 8.667846], [-0.396682, 0.553785, 7.605635], [0.407894, 8.124821, 7.601757], [-2.744435, 4.864423, 6.349695], [-1.929823, 2.333921, 6.348945]]}}, {"cell": "(11-22) twin boundary with one Mo", "site": "in place of one Ru, 0.0 Å from site 2, with like sites only 2.65 Å apart, 12 neighbours at 2.61–2.76 Å and the next at 3.74", "energy_from_the_grain_eV": -0.012, "k_mesh": [5, 5, 2], "energy_eV": -470328.78097979166, "stress_GPa": [[1.2977, 0.0251, -0.004], [0.0251, 0.3872, 0.049], [-0.004, 0.049, -0.5631]], "total_site_moment_bohr_magnetons": 0.0, "start_made_by": "relaxation in the learned potential PET-OMat", "start_angstrom": {"symbols": ["Ru", "Ru", "Ru", "Ru", "Ru", "Ru", "Ru", "Ru", "Ru", "Ru", "Ru", "Ru", "Ru", "Ru", "Ru", "Ru", "Ru", "Ru", "Ru", "Ru", "Ru", "Ru", "Ru", "Ru", "Ru", "Ru", "Ru", "Ru", "Ru", "Ru", "Ru", "Ru", "Ru", "Ru", "Ru", "Ru", "Ru", "Ru", "Ru", "Ru", "Ru", "Ru", "Ru", "Ru", "Ru", "Ru", "Ru", "Ru", "Ru", "Ru", "Ru", "Ru", "Ru", "Ru", "Ru", "Ru", "Ru", "Ru", "Ru", "Ru", "Ru", "Ru", "Ru", "Ru", "Mo", "Ru", "Ru", "Ru", "Ru", "Ru", "Ru", "Ru", "Ru", "Ru", "Ru", "Ru", "Ru", "Ru", "Ru", "Ru"], "cell": [[4.682946, 5.046903, 0.0], [-4.682946, 5.046903, 0.0], [0.0, -1.429956, 23.09771]], "positions": [[1.946418, 5.604093, 18.019705], [-1.927008, 3.083921, 18.023384], [-0.400262, -0.148999, 19.097407], [0.41637, 2.375893, 19.098738], [1.952791, 4.175629, 20.276381], [-1.938645, 1.653529, 20.275893], [-0.383212, 3.455386, 21.395331], [0.396497, 0.931138, 21.395078], [-2.726138, 2.717098, 22.553379], [2.739305, 5.240313, 22.553695], [-0.384805, 8.483797, 0.577162], [0.398306, 5.960278, 0.577966], [1.957653, 2.699085, 1.736775], [-1.945457, 5.2225, 1.736628], [-0.389332, 7.025492, 2.854132], [-4.281562, 4.501709, 2.853634], [-2.744093, 6.30316, 4.035319], [2.755661, 3.779895, 4.03532], [-0.39721, 5.595769, 5.106412], [0.409584, 8.118707, 5.106737], [-0.406767, 6.33436, 16.770209], [0.410544, 3.808059, 16.772113], [1.938073, 5.594312, 15.527239], [2.73913, 3.060018, 15.52683], [-0.408746, 4.881111, 14.441], [0.416134, 2.365607, 14.44256], [1.954136, 4.151407, 13.246035], [-1.952108, 1.634231, 13.253862], [-0.388455, 3.434262, 12.146049], [0.394506, 5.964456, 12.143003], [1.957654, 2.703054, 10.972008], [2.739647, 5.221302, 10.977972], [-0.390937, 1.986495, 9.856696], [0.399025, 4.505466, 9.863578], [1.938002, 6.308031, 8.678293], [2.757178, 3.784629, 8.678192], [-0.396477, 5.597289, 7.607536], [0.407801, 3.074925, 7.603893], [1.938005, 4.863938, 6.357653], [-1.927087, 7.386557, 6.358215], [-2.744427, 5.605456, 18.020459], [2.758132, 3.083777, 18.024582], [-0.402375, 4.895902, 19.098197], [0.414245, 7.415523, 19.098485], [-2.731058, 4.17532, 20.276384], [-1.939555, 6.698491, 20.276197], [4.29861, 3.45473, 21.396185], [0.396658, 5.979511, 21.393121], [1.956375, 2.716786, 22.554202], [-1.94341, 5.240193, 22.553611], [-0.385221, 3.437222, 0.577578], [0.398055, 0.913811, 0.577015], [1.957755, 7.745904, 1.737029], [2.737678, 5.222363, 1.73678], [-0.389155, 1.978258, 2.85421], [0.401255, 4.501861, 2.853914], [1.939029, 6.303238, 4.035322], [-1.927012, 3.780001, 4.035578], [-0.397109, 0.54816, 5.10621], [0.40919, 3.071755, 5.106675], [-0.408086, 1.288, 16.782527], [-4.261663, 3.79758, 16.78009], [-2.729224, 5.577323, 15.518458], [-1.935848, 3.062731, 15.513189], [-0.403686, -0.174894, 14.452064], [0.412976, 7.396226, 14.441176], [-2.720558, 4.160953, 13.253495], [-1.945391, 6.678655, 13.260733], [-0.394947, 8.485275, 12.137306], [0.399008, 0.92, 12.138915], [-2.727786, 2.700443, 10.968976], [-1.943892, 5.221075, 10.971313], [-0.387086, 7.027168, 9.858236], [-4.285463, 4.507359, 9.862844], [-2.74695, 6.309149, 8.677082], [-1.927714, 3.785713, 8.680419], [-0.396377, 0.550442, 7.605324], [0.408449, 8.121602, 7.602706], [-2.743957, 4.863894, 6.357779], [-1.926681, 2.339288, 6.357183]]}, "relaxed_by_dft_angstrom": {"symbols": ["Ru", "Ru", "Ru", "Ru", "Ru", "Ru", "Ru", "Ru", "Ru", "Ru", "Ru", "Ru", "Ru", "Ru", "Ru", "Ru", "Ru", "Ru", "Ru", "Ru", "Ru", "Ru", "Ru", "Ru", "Ru", "Ru", "Ru", "Ru", "Ru", "Ru", "Ru", "Ru", "Ru", "Ru", "Ru", "Ru", "Ru", "Ru", "Ru", "Ru", "Ru", "Ru", "Ru", "Ru", "Ru", "Ru", "Ru", "Ru", "Ru", "Ru", "Ru", "Ru", "Ru", "Ru", "Ru", "Ru", "Ru", "Ru", "Ru", "Ru", "Ru", "Ru", "Ru", "Ru", "Mo", "Ru", "Ru", "Ru", "Ru", "Ru", "Ru", "Ru", "Ru", "Ru", "Ru", "Ru", "Ru", "Ru", "Ru", "Ru"], "cell": [[4.682946, 5.046903, 0.0], [-4.682946, 5.046903, 0.0], [0.0, -1.429956, 23.09771]], "positions": [[1.949735, 5.603557, 18.023451], [-1.929861, 3.083101, 18.02441], [-0.399882, -0.150253, 19.098899], [0.417079, 2.374245, 19.096117], [1.953257, 4.171379, 20.276209], [-1.939886, 1.649308, 20.278276], [-0.382886, 3.454367, 21.395139], [0.397889, 0.928631, 21.394929], [-2.725777, 2.715703, 22.553201], [2.738775, 5.239701, 22.554362], [-0.385095, 8.483138, 0.576688], [0.397991, 5.959211, 0.57787], [1.957579, 2.698843, 1.736747], [-1.944773, 5.222059, 1.736732], [-0.387906, 7.025536, 2.854051], [-4.281868, 4.50172, 2.853562], [-2.744206, 6.302443, 4.035163], [2.756728, 3.778782, 4.033884], [-0.397117, 5.595387, 5.106997], [0.409839, 8.11835, 5.106737], [-0.405666, 6.340522, 16.771554], [0.409843, 3.81255, 16.771369], [1.932544, 5.603391, 15.533295], [2.74015, 3.070882, 15.522421], [-0.41405, 4.877803, 14.441873], [0.415923, 2.363861, 14.443537], [1.956001, 4.151917, 13.244985], [-1.951344, 1.635546, 13.256468], [-0.388627, 3.429553, 12.145226], [0.396242, 5.963949, 12.142938], [1.959115, 2.706029, 10.975382], [2.737872, 5.221299, 10.977903], [-0.392608, 1.987097, 9.856471], [0.398775, 4.503659, 9.86309], [1.936979, 6.30831, 8.676978], [2.75775, 3.785073, 8.677013], [-0.398418, 5.594624, 7.608101], [0.408508, 3.074004, 7.603075], [1.938949, 4.864255, 6.356765], [-1.92751, 7.387783, 6.358417], [-2.74257, 5.601546, 18.017593], [2.755725, 3.082471, 18.023109], [-0.402576, 4.893245, 19.100262], [0.414099, 7.414278, 19.099651], [-2.730874, 4.173592, 20.278708], [-1.941473, 6.695117, 20.274436], [4.298172, 3.452712, 21.395583], [0.397892, 5.978108, 21.392662], [1.956355, 2.715864, 22.554151], [-1.943761, 5.239567, 22.554274], [-0.385385, 3.435675, 0.577028], [0.397977, 0.912779, 0.577057], [1.957892, 7.745371, 1.737201], [2.737741, 5.221581, 1.737457], [-0.3882, 1.977978, 2.853644], [0.400663, 4.502368, 2.854224], [1.938863, 6.302657, 4.035534], [-1.926204, 3.779165, 4.035138], [-0.398059, 0.547096, 5.105737], [0.409745, 3.071288, 5.106255], [-0.406212, 1.293222, 16.783717], [-4.267546, 3.801427, 16.777909], [-2.721237, 5.585696, 15.520741], [-1.93741, 3.067799, 15.520736], [-0.39902, -0.167995, 14.444735], [0.412286, 7.392031, 14.436488], [-2.720754, 4.165269, 13.257165], [-1.944317, 6.680954, 13.260191], [-0.394172, 8.485884, 12.136728], [0.397092, 0.917226, 12.138614], [-2.725874, 2.700775, 10.968067], [-1.9467, 5.223529, 10.973334], [-0.386987, 7.022676, 9.855518], [-4.28578, 4.509421, 9.860973], [-2.74536, 6.30661, 8.676426], [-1.927241, 3.784121, 8.682384], [-0.396494, 0.549256, 7.602589], [0.406949, 8.120994, 7.602025], [-2.743149, 4.864681, 6.357955], [-1.927235, 2.340799, 6.35728]]}}, {"cell": "clean Σ7(0001) twist boundary", "k_mesh": [5, 5, 1], "energy_eV": -494812.4085025816, "stress_GPa": [[0.6578, 0.0154, 0.0758], [0.0154, 0.58, 0.4806], [0.0758, 0.4806, -0.583]], "total_site_moment_bohr_magnetons": 0.0, "start_made_by": "relaxation in the learned potential PET-OMat", "start_angstrom": {"symbols": ["Ru", "Ru", "Ru", "Ru", "Ru", "Ru", "Ru", "Ru", "Ru", "Ru", "Ru", "Ru", "Ru", "Ru", "Ru", "Ru", "Ru", "Ru", "Ru", "Ru", "Ru", "Ru", "Ru", "Ru", "Ru", "Ru", "Ru", "Ru", "Ru", "Ru", "Ru", "Ru", "Ru", "Ru", "Ru", "Ru", "Ru", "Ru", "Ru", "Ru", "Ru", "Ru", "Ru", "Ru", "Ru", "Ru", "Ru", "Ru", "Ru", "Ru", "Ru", "Ru", "Ru", "Ru", "Ru", "Ru", "Ru", "Ru", "Ru", "Ru", "Ru", "Ru", "Ru", "Ru", "Ru", "Ru", "Ru", "Ru", "Ru", "Ru", "Ru", "Ru", "Ru", "Ru", "Ru", "Ru", "Ru", "Ru", "Ru", "Ru", "Ru", "Ru", "Ru", "Ru"], "cell": [[6.75925, 2.341473, 0.0], [1.35185, 7.024419, 0.0], [0.225308, 2.809767, 25.827049]], "positions": [[0.902868, 3.211576, 22.634739], [6.273424, 4.771866, 20.570507], [2.272997, 5.568204, 22.641307], [0.995891, 4.755861, 20.528429], [3.634771, 7.895809, 22.659712], [2.262351, 7.191777, 20.583], [4.953037, 10.230827, 22.644286], [3.587868, 9.466134, 20.482817], [4.951775, 5.563034, 22.679891], [3.578474, 4.743721, 20.551294], [6.321469, 7.865378, 22.657082], [4.992962, 7.099325, 20.512741], [7.659033, 10.244788, 22.645814], [6.302421, 9.418321, 20.603267], [0.686711, 0.401295, 1.081702], [7.665914, 11.79725, 24.779835], [2.037118, 2.747386, 1.080806], [0.915997, 4.772589, 24.774962], [3.38613, 5.085299, 1.077103], [2.259016, 7.119687, 24.779676], [4.741876, 7.427949, 1.081066], [3.609691, 9.457248, 24.762253], [4.742724, 2.742212, 1.099537], [3.611227, 4.769961, 24.778631], [6.094287, 5.078427, 1.082655], [4.96678, 7.113478, 24.78574], [7.437415, 7.425723, 1.085965], [6.316775, 9.451075, 24.780367], [2.073836, 7.429092, 5.292091], [7.447708, 8.988986, 3.225661], [2.058842, 2.777042, 5.256673], [0.695641, 1.953935, 3.215358], [3.355308, 5.101786, 5.345286], [2.030174, 4.332796, 3.208727], [4.771797, 7.448068, 5.310386], [3.399852, 6.637977, 3.18046], [4.764372, 2.740607, 5.386003], [3.401707, 1.964692, 3.215275], [6.095573, 5.000514, 5.281654], [4.718445, 4.304192, 3.206577], [7.356886, 7.44464, 5.325313], [6.078654, 6.628881, 3.219114], [1.527866, 5.028132, 16.110754], [6.664718, 7.181141, 18.223745], [4.035603, 4.066397, 16.116173], [2.498455, 3.848061, 18.25843], [7.931295, 10.066205, 16.132493], [6.378504, 9.893301, 18.171444], [3.668701, 6.715937, 16.137154], [2.118374, 6.446765, 18.192878], [6.184978, 5.710265, 16.138042], [4.672639, 5.524188, 18.300774], [3.288831, 9.412189, 16.096887], [0.430285, 2.116533, 18.216664], [5.777623, 8.407314, 16.131516], [4.251338, 8.155354, 18.227038], [1.547048, 5.052375, 11.862162], [6.749485, 7.171768, 13.999498], [4.0543, 4.053639, 11.860983], [2.508498, 3.827598, 13.985798], [7.913766, 10.072383, 11.869683], [6.371462, 9.851587, 13.999765], [3.662779, 6.722991, 11.852136], [2.12053, 6.497933, 13.99763], [6.176185, 5.726581, 11.863688], [4.634583, 5.501326, 14.008517], [1.924368, 2.37216, 11.861516], [0.383234, 2.151433, 13.992624], [5.788143, 8.395804, 11.874574], [4.242523, 8.169536, 14.001038], [1.635983, 5.043784, 7.643166], [6.769664, 7.19568, 9.746989], [4.04586, 4.058929, 7.639888], [2.518893, 3.815795, 9.731402], [7.87046, 10.105978, 7.635613], [5.010824, 2.811502, 9.765272], [3.630803, 6.701983, 7.554616], [2.112703, 6.516207, 9.725546], [6.170389, 5.782035, 7.66414], [4.627182, 5.50647, 9.725727], [1.912656, 2.330351, 7.690208], [0.361871, 2.15711, 9.729363], [5.796156, 8.373907, 7.608014], [4.259148, 8.157594, 9.742872]]}, "relaxed_by_dft_angstrom": {"symbols": ["Ru", "Ru", "Ru", "Ru", "Ru", "Ru", "Ru", "Ru", "Ru", "Ru", "Ru", "Ru", "Ru", "Ru", "Ru", "Ru", "Ru", "Ru", "Ru", "Ru", "Ru", "Ru", "Ru", "Ru", "Ru", "Ru", "Ru", "Ru", "Ru", "Ru", "Ru", "Ru", "Ru", "Ru", "Ru", "Ru", "Ru", "Ru", "Ru", "Ru", "Ru", "Ru", "Ru", "Ru", "Ru", "Ru", "Ru", "Ru", "Ru", "Ru", "Ru", "Ru", "Ru", "Ru", "Ru", "Ru", "Ru", "Ru", "Ru", "Ru", "Ru", "Ru", "Ru", "Ru", "Ru", "Ru", "Ru", "Ru", "Ru", "Ru", "Ru", "Ru", "Ru", "Ru", "Ru", "Ru", "Ru", "Ru", "Ru", "Ru", "Ru", "Ru", "Ru", "Ru"], "cell": [[6.75925, 2.341473, 0.0], [1.35185, 7.024419, 0.0], [0.225308, 2.809767, 25.827049]], "positions": [[0.908792, 3.205476, 22.630252], [6.289533, 4.764894, 20.567296], [2.272858, 5.557547, 22.635755], [0.986373, 4.737231, 20.539075], [3.629604, 7.889319, 22.662644], [2.272736, 7.161603, 20.574546], [4.957556, 10.221301, 22.638516], [3.597254, 9.46409, 20.501941], [4.958827, 5.553173, 22.67764], [3.583399, 4.739599, 20.54551], [6.322589, 7.866634, 22.65319], [4.987436, 7.086538, 20.51908], [7.662405, 10.235023, 22.640287], [6.300674, 9.409823, 20.586335], [0.688528, 0.401273, 1.095444], [7.66629, 11.79822, 24.766783], [2.039298, 2.750667, 1.087625], [0.918363, 4.769259, 24.771678], [3.388663, 5.08893, 1.098839], [2.262864, 7.117142, 24.771539], [4.740085, 7.43395, 1.097937], [3.609862, 9.453592, 24.751876], [4.745325, 2.746498, 1.110454], [3.615456, 4.765013, 24.762643], [6.093595, 5.081548, 1.091955], [4.967098, 7.110065, 24.763826], [7.437149, 7.429977, 1.088748], [6.317033, 9.448626, 24.774463], [2.062757, 7.436791, 5.297872], [7.445714, 8.995305, 3.231039], [2.064392, 2.788939, 5.275507], [0.695929, 1.963811, 3.220875], [3.366294, 5.114991, 5.339251], [2.032436, 4.332841, 3.21257], [4.76922, 7.453279, 5.315918], [3.395908, 6.647746, 3.182224], [4.759841, 2.743291, 5.36512], [3.399234, 1.97564, 3.221279], [6.088373, 5.031912, 5.288662], [4.727035, 4.310366, 3.203161], [7.369325, 7.462649, 5.316503], [6.082201, 6.64078, 3.224191], [1.530126, 5.043136, 16.115482], [6.673588, 7.184978, 18.225622], [4.039669, 4.070057, 16.118487], [2.489797, 3.851593, 18.252466], [7.925754, 10.073951, 16.134712], [6.375124, 9.906801, 18.189666], [3.66809, 6.725406, 16.140739], [2.125283, 6.468551, 18.201953], [6.18271, 5.722132, 16.143165], [4.661313, 5.544233, 18.273199], [3.285354, 9.416169, 16.100107], [0.416734, 2.141605, 18.21412], [5.780229, 8.416187, 16.133762], [4.257736, 8.169572, 18.232619], [1.549224, 5.049625, 11.85374], [6.744457, 7.173854, 14.006943], [4.054473, 4.050647, 11.844917], [2.507241, 3.82872, 14.003605], [7.910844, 10.067573, 11.860994], [6.368734, 9.854477, 14.011397], [3.661501, 6.720672, 11.840802], [2.120823, 6.497823, 14.005657], [6.172593, 5.725614, 11.855891], [4.633011, 5.502563, 14.019895], [1.923936, 2.368489, 11.849815], [0.383732, 2.155296, 13.99988], [5.786143, 8.393932, 11.855855], [4.23963, 8.171379, 14.016644], [1.622238, 5.03875, 7.640122], [6.764555, 7.179211, 9.741753], [4.036976, 4.044691, 7.632622], [2.513121, 3.805672, 9.728886], [7.878681, 10.081303, 7.640669], [5.010843, 2.807336, 9.762901], [3.637635, 6.68282, 7.584277], [2.112224, 6.502581, 9.719521], [6.159208, 5.759993, 7.656279], [4.624528, 5.495915, 9.721134], [1.912095, 2.314523, 7.671173], [0.364678, 2.149043, 9.725783], [5.803502, 8.370088, 7.613211], [4.252063, 8.153317, 9.739669]]}}, {"cell": "Σ7(0001) twist boundary with one Mo", "site": "in place of one Ru, 0.1 Å from site 4, 11 neighbours at 2.61–2.77 Å and the next at 3.18", "energy_from_the_grain_eV": -0.124, "k_mesh": [5, 5, 1], "energy_eV": -493889.6822634386, "stress_GPa": [[0.1923, 0.0909, -0.0549], [0.0909, 0.0725, 0.4616], [-0.0549, 0.4616, -1.1018]], "total_site_moment_bohr_magnetons": 0.0, "start_made_by": "relaxation in the learned potential PET-OMat", "start_angstrom": {"symbols": ["Ru", "Ru", "Ru", "Ru", "Ru", "Ru", "Ru", "Ru", "Ru", "Ru", "Ru", "Ru", "Ru", "Ru", "Ru", "Ru", "Ru", "Ru", "Ru", "Ru", "Ru", "Ru", "Ru", "Ru", "Ru", "Ru", "Ru", "Ru", "Ru", "Ru", "Ru", "Ru", "Ru", "Ru", "Ru", "Ru", "Ru", "Ru", "Ru", "Ru", "Ru", "Ru", "Ru", "Ru", "Ru", "Ru", "Ru", "Ru", "Ru", "Ru", "Ru", "Ru", "Ru", "Ru", "Ru", "Ru", "Ru", "Ru", "Ru", "Ru", "Ru", "Ru", "Ru", "Ru", "Ru", "Ru", "Ru", "Ru", "Ru", "Ru", "Ru", "Ru", "Mo", "Ru", "Ru", "Ru", "Ru", "Ru", "Ru", "Ru", "Ru", "Ru", "Ru", "Ru"], "cell": [[6.75925, 2.341473, 0.0], [1.35185, 7.024419, 0.0], [0.225308, 2.809767, 25.827049]], "positions": [[0.8949, 3.215524, 22.635161], [6.277936, 4.775173, 20.571351], [2.258579, 5.569511, 22.641135], [0.972615, 4.747308, 20.548428], [3.61456, 7.899535, 22.66442], [2.254582, 7.176745, 20.578461], [4.941252, 10.233922, 22.644302], [3.582744, 9.469187, 20.504054], [4.944286, 5.562793, 22.682104], [3.56968, 4.754167, 20.551159], [6.308511, 7.877261, 22.654824], [4.975223, 7.095152, 20.526931], [7.646182, 10.246438, 22.6451], [6.280809, 9.421294, 20.593089], [0.672881, 0.414546, 1.096044], [7.651574, 11.809231, 24.769144], [2.022905, 2.761502, 1.087408], [0.903019, 4.780541, 24.774293], [3.374419, 5.098952, 1.09868], [2.247618, 7.128379, 24.773194], [4.725576, 7.445434, 1.099342], [3.594948, 9.464032, 24.754112], [4.730629, 2.757524, 1.110452], [3.600471, 4.776423, 24.766131], [6.078182, 5.092578, 1.093743], [4.952552, 7.121061, 24.765885], [7.421051, 7.440489, 1.08953], [6.301313, 9.459066, 24.776962], [2.059198, 7.45067, 5.299852], [7.438715, 9.00556, 3.225713], [2.051671, 2.804238, 5.28561], [0.680169, 1.977926, 3.226279], [3.342799, 5.140899, 5.332894], [2.016019, 4.339216, 3.204051], [4.754038, 7.471901, 5.316255], [3.383449, 6.661107, 3.174019], [4.755334, 2.726905, 5.337742], [3.379778, 1.988083, 3.220676], [6.063813, 5.057147, 5.29509], [4.712786, 4.322036, 3.202991], [7.358184, 7.469744, 5.320335], [6.068141, 6.652553, 3.22602], [1.546953, 5.034876, 16.127991], [6.687795, 7.175535, 18.231144], [4.057802, 4.061478, 16.12963], [2.507799, 3.844472, 18.257626], [7.94458, 10.065111, 16.144652], [6.394351, 9.89746, 18.197773], [3.685669, 6.717948, 16.150133], [2.147472, 6.456353, 18.213793], [6.198778, 5.71201, 16.15182], [4.675326, 5.534956, 18.284785], [3.300144, 9.408074, 16.109512], [0.431777, 2.132744, 18.227264], [5.797095, 8.408471, 16.142857], [4.273692, 8.16714, 18.237408], [1.566608, 5.044798, 11.874748], [6.761851, 7.165179, 14.020449], [4.072526, 4.042323, 11.847101], [2.526272, 3.820246, 14.015165], [7.930312, 10.056891, 11.875011], [6.385592, 9.847265, 14.021896], [3.677655, 6.715533, 11.860605], [2.138861, 6.488405, 14.017944], [6.192452, 5.716012, 11.874579], [4.649325, 5.492642, 14.030838], [1.941875, 2.355951, 11.86652], [0.399293, 2.146119, 14.010935], [5.803272, 8.383964, 11.874542], [4.257564, 8.16474, 14.028115], [1.639478, 5.031613, 7.647139], [6.784633, 7.170955, 9.760909], [4.076013, 4.032516, 7.575733], [2.527665, 3.797307, 9.748054], [7.906644, 10.073371, 7.655381], [5.024442, 2.798014, 9.767537], [3.657696, 6.681005, 7.59559], [2.136174, 6.484797, 9.725554], [6.203857, 5.736001, 7.679959], [4.646354, 5.487182, 9.73277], [1.931743, 2.287451, 7.684061], [0.382789, 2.137014, 9.741475], [5.822865, 8.347783, 7.611121], [4.275029, 8.147896, 9.749093]]}, "relaxed_by_dft_angstrom": {"symbols": ["Ru", "Ru", "Ru", "Ru", "Ru", "Ru", "Ru", "Ru", "Ru", "Ru", "Ru", "Ru", "Ru", "Ru", "Ru", "Ru", "Ru", "Ru", "Ru", "Ru", "Ru", "Ru", "Ru", "Ru", "Ru", "Ru", "Ru", "Ru", "Ru", "Ru", "Ru", "Ru", "Ru", "Ru", "Ru", "Ru", "Ru", "Ru", "Ru", "Ru", "Ru", "Ru", "Ru", "Ru", "Ru", "Ru", "Ru", "Ru", "Ru", "Ru", "Ru", "Ru", "Ru", "Ru", "Ru", "Ru", "Ru", "Ru", "Ru", "Ru", "Ru", "Ru", "Ru", "Ru", "Ru", "Ru", "Ru", "Ru", "Ru", "Ru", "Ru", "Ru", "Mo", "Ru", "Ru", "Ru", "Ru", "Ru", "Ru", "Ru", "Ru", "Ru", "Ru", "Ru"], "cell": [[6.75925, 2.341473, 0.0], [1.35185, 7.024419, 0.0], [0.225308, 2.809767, 25.827049]], "positions": [[0.892491, 3.21268, 22.634161], [6.275223, 4.771973, 20.570833], [2.25633, 5.565902, 22.641231], [0.972484, 4.744395, 20.547555], [3.613556, 7.897679, 22.664924], [2.254051, 7.172671, 20.580265], [4.941274, 10.231318, 22.643655], [3.576945, 9.46753, 20.503044], [4.943031, 5.560838, 22.683683], [3.568593, 4.752637, 20.551765], [6.306192, 7.875179, 22.65415], [4.972787, 7.092973, 20.525165], [7.643446, 10.243372, 22.644274], [6.279238, 9.417899, 20.589634], [0.669576, 0.410625, 1.094194], [7.65037, 11.806601, 24.769508], [2.019584, 2.757819, 1.08744], [0.901233, 4.777398, 24.775326], [3.371511, 5.096828, 1.099106], [2.246004, 7.125446, 24.773221], [4.722331, 7.442433, 1.098067], [3.59415, 9.462062, 24.75447], [4.728099, 2.754645, 1.111745], [3.598506, 4.774111, 24.767213], [6.075101, 5.089725, 1.092122], [4.951041, 7.119307, 24.767879], [7.417815, 7.4383, 1.088381], [6.300252, 9.45691, 24.777736], [2.053496, 7.445259, 5.299746], [7.43579, 9.003728, 3.224789], [2.044241, 2.80224, 5.288038], [0.67567, 1.975587, 3.22642], [3.331114, 5.139639, 5.333176], [2.01185, 4.332989, 3.201486], [4.752428, 7.46944, 5.31414], [3.379449, 6.657364, 3.177105], [4.746181, 2.72385, 5.346009], [3.375438, 1.987298, 3.221035], [6.060825, 5.057941, 5.298382], [4.711126, 4.320184, 3.204924], [7.355384, 7.470431, 5.323406], [6.064965, 6.651667, 3.226741], [1.547062, 5.037199, 16.128206], [6.690459, 7.178376, 18.231342], [4.058809, 4.062307, 16.123642], [2.507641, 3.846146, 18.260772], [7.94648, 10.06758, 16.144746], [6.396568, 9.903502, 18.19944], [3.686622, 6.719669, 16.150842], [2.148742, 6.459184, 18.210023], [6.200054, 5.714603, 16.153242], [4.675386, 5.534363, 18.28435], [3.302836, 9.407986, 16.1089], [0.434067, 2.136559, 18.226427], [5.798449, 8.41027, 16.143641], [4.274674, 8.167216, 18.237317], [1.571115, 5.0494, 11.876633], [6.763906, 7.166323, 14.021057], [4.074999, 4.04311, 11.845001], [2.525685, 3.821728, 14.016471], [7.932404, 10.059661, 11.873702], [6.389279, 9.849017, 14.021583], [3.676354, 6.717237, 11.86229], [2.142199, 6.490038, 14.01372], [6.195465, 5.715842, 11.873947], [4.651572, 5.495145, 14.029707], [1.946493, 2.357671, 11.865875], [0.39997, 2.148945, 14.010378], [5.802333, 8.38755, 11.877935], [4.258564, 8.167563, 14.024959], [1.649067, 5.034209, 7.642725], [6.788272, 7.175684, 9.766966], [4.085006, 4.040816, 7.577417], [2.531611, 3.800554, 9.746663], [7.9109, 10.08054, 7.649521], [5.027345, 2.799163, 9.762962], [3.664187, 6.68069, 7.590427], [2.140598, 6.486373, 9.722837], [6.204927, 5.74154, 7.68273], [4.652147, 5.490669, 9.73772], [1.941677, 2.293861, 7.687375], [0.389962, 2.140332, 9.742204], [5.830054, 8.349431, 7.610415], [4.278052, 8.146425, 9.749919]]}}, {"cell": "Σ7(0001) twist boundary with one Mo", "site": "in place of one Ru, 0.0 Å from site 16, with like sites only 2.68 Å apart, 12 neighbours at 2.59–2.73 Å and the next at 3.68", "energy_from_the_grain_eV": -0.008, "k_mesh": [5, 5, 1], "energy_eV": -493889.56562737434, "stress_GPa": [[0.0698, -0.0003, 0.0205], [-0.0003, 0.0325, 0.3916], [0.0205, 0.3916, -1.1264]], "total_site_moment_bohr_magnetons": 0.0, "start_made_by": "relaxation in the learned potential PET-OMat", "start_angstrom": {"symbols": ["Ru", "Ru", "Ru", "Ru", "Ru", "Ru", "Ru", "Ru", "Ru", "Ru", "Ru", "Ru", "Ru", "Ru", "Ru", "Ru", "Ru", "Ru", "Ru", "Ru", "Ru", "Ru", "Ru", "Ru", "Ru", "Ru", "Ru", "Ru", "Ru", "Ru", "Ru", "Ru", "Ru", "Ru", "Ru", "Ru", "Ru", "Ru", "Ru", "Ru", "Ru", "Ru", "Ru", "Ru", "Ru", "Ru", "Ru", "Ru", "Ru", "Ru", "Ru", "Ru", "Ru", "Ru", "Ru", "Ru", "Ru", "Ru", "Ru", "Ru", "Ru", "Ru", "Ru", "Ru", "Ru", "Ru", "Ru", "Ru", "Ru", "Ru", "Ru", "Ru", "Ru", "Ru", "Ru", "Ru", "Ru", "Ru", "Ru", "Mo", "Ru", "Ru", "Ru", "Ru"], "cell": [[6.75925, 2.341473, 0.0], [1.35185, 7.024419, 0.0], [0.225308, 2.809767, 25.827049]], "positions": [[0.89616, 3.206295, 22.636795], [6.278453, 4.765746, 20.573106], [2.260465, 5.559931, 22.642412], [0.975578, 4.737905, 20.550508], [3.616433, 7.891195, 22.666563], [2.257614, 7.166122, 20.581917], [4.943645, 10.224585, 22.645276], [3.584563, 9.463454, 20.50577], [4.946538, 5.554433, 22.683786], [3.573011, 4.74572, 20.55303], [6.310127, 7.868298, 22.657397], [4.976446, 7.088943, 20.528027], [7.64763, 10.237018, 22.646488], [6.283173, 9.411701, 20.593343], [0.674285, 0.402641, 1.098043], [7.652969, 11.799581, 24.770914], [2.024434, 2.751783, 1.089925], [0.904836, 4.770721, 24.776048], [3.374073, 5.090194, 1.100571], [2.248985, 7.118856, 24.775054], [4.726163, 7.435495, 1.100798], [3.59645, 9.454956, 24.755845], [4.73131, 2.746983, 1.111874], [3.601963, 4.766847, 24.767404], [6.079456, 5.082534, 1.093587], [4.953536, 7.111649, 24.767286], [7.42307, 7.431092, 1.091556], [6.303061, 9.449852, 24.778173], [2.048931, 7.433818, 5.295708], [7.4317, 8.994524, 3.2344], [2.043302, 2.790691, 5.278674], [0.67987, 1.965096, 3.223376], [3.354276, 5.118164, 5.337679], [2.018373, 4.333007, 3.212039], [4.761472, 7.45776, 5.310999], [3.382331, 6.648923, 3.182137], [4.746783, 2.736652, 5.350303], [3.382414, 1.977954, 3.222679], [6.063959, 5.030753, 5.285046], [4.71138, 4.311259, 3.199921], [7.356077, 7.46123, 5.321817], [6.069409, 6.640595, 3.224282], [1.54772, 5.043639, 16.129799], [6.68786, 7.183981, 18.234016], [4.058098, 4.071463, 16.129448], [2.505754, 3.850918, 18.260085], [7.943113, 10.075375, 16.146583], [6.393617, 9.907113, 18.20027], [3.686668, 6.724905, 16.150183], [2.146393, 6.466258, 18.212996], [6.197158, 5.721643, 16.152267], [4.675271, 5.541479, 18.285466], [3.300909, 9.416044, 16.112786], [0.430719, 2.142768, 18.226871], [5.796803, 8.416211, 16.145008], [4.274138, 8.1726, 18.239672], [1.570855, 5.052601, 11.866243], [6.763454, 7.177439, 14.023804], [4.068688, 4.047364, 11.862183], [2.520798, 3.829972, 14.022593], [7.92618, 10.069348, 11.872958], [6.388166, 9.852588, 14.026892], [3.67833, 6.728313, 11.86471], [2.134692, 6.497933, 14.022575], [6.197212, 5.724267, 11.871232], [4.650768, 5.502674, 14.019903], [1.944292, 2.369491, 11.864368], [0.402582, 2.15285, 14.016992], [5.804956, 8.392071, 11.866551], [4.259882, 8.175219, 14.033968], [1.641378, 5.040749, 7.639338], [6.784992, 7.190248, 9.752984], [4.04753, 4.039964, 7.618747], [2.521797, 3.80872, 9.735084], [7.892937, 10.086069, 7.64893], [5.037324, 2.806785, 9.767724], [3.644292, 6.694548, 7.575373], [2.123459, 6.494168, 9.726597], [6.202844, 5.753336, 7.653797], [4.653173, 5.494839, 9.694413], [1.936626, 2.313213, 7.673632], [0.394684, 2.139297, 9.735331], [5.822089, 8.367674, 7.611905], [4.278208, 8.160181, 9.747285]]}, "relaxed_by_dft_angstrom": {"symbols": ["Ru", "Ru", "Ru", "Ru", "Ru", "Ru", "Ru", "Ru", "Ru", "Ru", "Ru", "Ru", "Ru", "Ru", "Ru", "Ru", "Ru", "Ru", "Ru", "Ru", "Ru", "Ru", "Ru", "Ru", "Ru", "Ru", "Ru", "Ru", "Ru", "Ru", "Ru", "Ru", "Ru", "Ru", "Ru", "Ru", "Ru", "Ru", "Ru", "Ru", "Ru", "Ru", "Ru", "Ru", "Ru", "Ru", "Ru", "Ru", "Ru", "Ru", "Ru", "Ru", "Ru", "Ru", "Ru", "Ru", "Ru", "Ru", "Ru", "Ru", "Ru", "Ru", "Ru", "Ru", "Ru", "Ru", "Ru", "Ru", "Ru", "Ru", "Ru", "Ru", "Ru", "Ru", "Ru", "Ru", "Ru", "Ru", "Ru", "Mo", "Ru", "Ru", "Ru", "Ru"], "cell": [[6.75925, 2.341473, 0.0], [1.35185, 7.024419, 0.0], [0.225308, 2.809767, 25.827049]], "positions": [[0.898107, 3.206259, 22.636333], [6.279768, 4.764647, 20.574778], [2.262006, 5.559378, 22.641647], [0.977644, 4.737886, 20.547787], [3.618342, 7.891183, 22.666628], [2.260193, 7.164902, 20.581952], [4.945966, 10.223453, 22.644605], [3.58491, 9.462938, 20.505698], [4.947411, 5.553942, 22.6836], [3.575541, 4.744125, 20.552534], [6.311091, 7.867625, 22.657914], [4.978415, 7.087359, 20.527707], [7.649451, 10.236245, 22.646169], [6.286952, 9.410025, 20.592438], [0.676051, 0.400968, 1.097443], [7.65506, 11.798967, 24.771023], [2.026284, 2.750441, 1.087567], [0.906442, 4.769677, 24.775769], [3.375641, 5.088595, 1.100124], [2.250705, 7.11877, 24.774697], [4.728118, 7.434154, 1.10002], [3.598304, 9.454249, 24.75625], [4.732407, 2.74508, 1.110749], [3.603924, 4.766168, 24.767542], [6.080598, 5.080924, 1.092637], [4.955269, 7.111105, 24.76797], [7.425282, 7.429944, 1.091523], [6.305441, 9.449388, 24.777485], [2.048201, 7.430477, 5.297719], [7.433082, 8.992967, 3.23525], [2.046864, 2.787817, 5.280565], [0.682055, 1.962791, 3.222912], [3.349472, 5.115345, 5.339075], [2.020326, 4.328556, 3.213131], [4.763129, 7.451984, 5.30853], [3.383966, 6.646908, 3.183635], [4.745696, 2.731337, 5.354891], [3.38349, 1.974276, 3.220951], [6.065035, 5.024587, 5.285712], [4.713046, 4.307794, 3.201158], [7.357319, 7.457188, 5.319899], [6.071377, 6.636464, 3.223044], [1.546004, 5.043778, 16.128512], [6.6862, 7.185287, 18.234775], [4.056972, 4.071687, 16.126976], [2.503584, 3.852356, 18.261421], [7.941812, 10.076518, 16.146723], [6.394061, 9.91137, 18.201156], [3.684992, 6.725924, 16.147692], [2.142984, 6.466392, 18.209917], [6.195813, 5.723488, 16.149491], [4.672012, 5.541989, 18.2752], [3.300795, 9.416372, 16.11599], [0.429771, 2.143603, 18.226777], [5.795653, 8.417862, 16.145547], [4.273221, 8.171744, 18.24077], [1.569998, 5.054398, 11.863935], [6.760469, 7.179361, 14.024933], [4.065234, 4.045478, 11.864464], [2.518203, 3.832417, 14.024573], [7.924927, 10.070857, 11.868853], [6.389112, 9.854667, 14.028226], [3.674964, 6.734391, 11.863572], [2.13391, 6.496228, 14.022459], [6.199617, 5.725914, 11.869056], [4.649468, 5.503154, 14.012665], [1.943134, 2.370671, 11.863226], [0.399966, 2.152964, 14.019939], [5.803719, 8.39468, 11.864471], [4.260467, 8.176365, 14.034309], [1.643246, 5.045598, 7.641221], [6.786498, 7.188482, 9.751735], [4.04496, 4.039477, 7.619035], [2.523428, 3.811805, 9.733232], [7.894015, 10.091704, 7.648453], [5.0313, 2.808771, 9.766536], [3.645776, 6.701349, 7.577275], [2.125296, 6.501699, 9.725991], [6.197139, 5.759034, 7.652204], [4.646912, 5.494137, 9.71402], [1.932101, 2.315146, 7.679439], [0.389221, 2.145918, 9.73442], [5.818631, 8.369547, 7.61695], [4.277142, 8.161799, 9.748919]]}}], "run_times": ["r²SCAN lattice constants in the DFT code (2 atoms): 54 s on 16 vCPUs (Intel Xeon).", "r²SCAN equation of state in the DFT code (2 atoms): 19 s on 16 vCPUs (AMD EPYC).", "vibrations with the learned potential PET-OMat (96 atoms): 56 s on 16 vCPUs (AMD EPYC).", "search for sites, and vibrations, with the learned potential PET-OMat, 4 runs (80 to 96 atoms): 82 to 173 s each on 16 vCPUs (AMD EPYC).", "r²SCAN relaxation, 13 runs (80 to 96 atoms): 39 to 821 s each on 16 vCPUs (AMD EPYC, Intel Xeon).", "search for the boundary's structure with the learned potential PET-OMat, 3 runs (80 to 88 atoms): 65 to 67 s each on 16 vCPUs (AMD EPYC)."]}